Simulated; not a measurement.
{"series": "Quadrupole couplings: single H atoms in oxygen vacancies in amorphous InGaZnO₄ of low density (5.53 g/cm³)", "what_changes": "the site", "about": "These values are gathered from the members' own records, and the series may have further members that aren't given here. A pair of members is compared in the methods that have both. The methods disagree on it if two put it in opposite orders, each by more than any stated margin, and it's otherwise too close to tell if one is within that margin. Signs are counted likewise. A percentage is null where the mean size is within the margin. Agreement between methods doesn't show that they're right.", "quantities": [{"quantity": "the size of ⁷¹Ga's C_Q at the nearest metal to an H on metal at charge −1 (with two electrons trapped on metals), in MHz", "methods_and_checks": ["Plane-wave PAW DFT in VASP 6.6.1, with the potentials In_d, Ga_d_GW, Zn, O and H, at 450 eV, in a periodic amorphous cell of about 72 metal atoms, made self-consistent at the one k-point (¼, ¼, ¼). Each run begins with a rough one in PBEsol, which in a charged cell gives a BRMIX warning, as it starts from neutral atoms. Every run is a single point at a structure that r²SCAN relaxed in our DFT code, in a cell that a learned potential had quenched. A defect's structure is a minimum from a search about one site. It needn't be the lowest there, nor its charge the stable one. The cell has one defect for about 100 O, and a uniform background cancels any charge. Its O are matched to the perfect film's by the least movement, which also names any vacant site, and a distance from the defect is from the nearest of that site and its H. r²SCAN and LAK are meta-GGAs, and HSE06 is a screened hybrid. A quadrupole coupling, as NMR sees it, is C_Q = eQV_zz/h, where V_zz is the largest principal value in size of the electric field gradient at the nucleus, with the atoms at rest and no spin. η is that tensor's asymmetry, from 0 to 1, and near 1 the sign of C_Q means little. Q is 2.85783 for ²H, −25.58 for ¹⁷O, 772 for ¹¹⁵In, 107 for ⁷¹Ga and 122 for ⁶⁷Zn, in mb (Pyykkö, Mol. Phys. 116, 1328, 2018), the last good to 8%. The cores are frozen, so their polarisation is left out. The atoms described are any H, any hydroxyl's O, the nearest metal to any H on metal and, where electrons are trapped, the nearby metal or pair of metals whose spheres gain most s electrons in r²SCAN. Beside an H, those must also match the metals that hold the electrons in our DFT code. If that leaves no O or no metal, the most changed one is added, which is that within 4 Å whose 1s level the defect moves most, up or down. In, Ga and Zn count as bonded to O within 2.65, 2.35 and 2.5 Å, and to H within 2.45, 2.2 and 2.25, and H to O within 1.3. Against PySCF's r²SCAN with all electrons in 11 small molecules, the gradients at In, Ga and Zn were on average 10 to 12% too small with the usual potentials, and 2 to 4% with semicore ones, which free the next s and p shells. With either they were about 4% too small at O, and 3% too large at H. In four cells of amorphous InGaZnO₄, semicore potentials raised In's by 10%, Ga's by 9% and Zn's by 4%. No value here is corrected for that. In five defects' cells with the usual potentials, a cutoff of 600 eV or four k-points moved an element's in r²SCAN by under 1% on average. No larger cell was tried, and no second code has repeated a film. Against seven measured couplings of Zn, Ga and O in crystalline oxides and hydroxides, r²SCAN's median miss was 20%, which misses our bar of 15%, LAK's 20% and HSE06's 18%. r²SCAN's were 20 to 26% too small at three Ga, 43% at the one Zn, and up to 17% too large at three O. With semicore potentials, which we tried afterwards, its median miss was 18%. We found none at In or H, or in a film."], "members": [{"member": "cell 1, site 110, Ga 46 (3 O and 1 H)", "note": "Its form lies over another that a wider search found at its site. Its form is of a sort that in HSE06 is almost never as stable as charge +1, except in Ga-rich films with no In.", "r²SCAN": 25.1, "LAK": 24.9, "HSE06": 25.6}, {"member": "cell 1, site 111, Ga 35 (3 O and 1 H)", "note": "Its form leaves a lasting rearrangement of the film. Its form is of a sort that in HSE06 is almost never as stable as charge +1, except in Ga-rich films with no In.", "r²SCAN": 20.5, "LAK": 20.2, "HSE06": 20.8}, {"member": "cell 1, site 145, Ga 28 (4 O and 1 H)", "note": "Its form is of a sort that in HSE06 is almost never as stable as charge +1, except in Ga-rich films with no In.", "r²SCAN": 13.7, "LAK": 13.7, "HSE06": 14.0}, {"member": "cell 2, site 166, Ga 43 (3 O and 1 H)", "note": "Its form leaves a lasting rearrangement of the film. Its form lies over another that a wider search found at its site. Its form is of a sort that in HSE06 is almost never as stable as charge +1, except in Ga-rich films with no In.", "r²SCAN": 20.3, "LAK": 20.4, "HSE06": 21.5}, {"member": "cell 2, site 81, Ga 35 (4 O and 1 H)", "note": "Its form is shallow in r²SCAN, and may ionise in a larger cell. Its form lies over another that a wider search found at its site. Its form is of a sort that in HSE06 is almost never as stable as charge +1, except in Ga-rich films with no In.", "r²SCAN": 12.7, "LAK": 12.9, "HSE06": 13.1}, {"member": "cell 3, site 84, Ga 38 (3 O and 1 H)", "note": "Its form leaves a lasting rearrangement of the film. Its form is of a sort that in HSE06 is almost never as stable as charge +1, except in Ga-rich films with no In.", "r²SCAN": 33.7, "LAK": 33.6, "HSE06": 34.5}, {"member": "cell 4, site 114, Ga 35 (3 O and 1 H)", "note": "Its form is shallow in r²SCAN, and may ionise in a larger cell. Its form leaves a lasting rearrangement of the film. Its form lies over another that a wider search found at its site. Its form is of a sort that in HSE06 is almost never as stable as charge +1, except in Ga-rich films with no In.", "r²SCAN": 25.4, "LAK": 25.3, "HSE06": 26.7}, {"member": "cell 4, site 130, Ga 30 (3 O and 1 H)", "note": "Its form is of a sort that in HSE06 is almost never as stable as charge +1, except in Ga-rich films with no In.", "r²SCAN": 23.7, "LAK": 23.7, "HSE06": 25.0}, {"member": "cell 4, site 86, Ga 47 (3 O and 1 H)", "note": "Its form is of a sort that in HSE06 is almost never as stable as charge +1, except in Ga-rich films with no In.", "r²SCAN": 11.0, "LAK": 10.9, "HSE06": 11.2}, {"member": "cell 5, site 99, Ga 27 (3 O and 1 H)", "note": "Its form is of a sort that in HSE06 is almost never as stable as charge +1, except in Ga-rich films with no In.", "r²SCAN": 17.1, "LAK": 16.9, "HSE06": 17.5}, {"member": "cell 6, site 106, Ga 29 (3 O and 1 H)", "note": "Its form is of a sort that in HSE06 is almost never as stable as charge +1, except in Ga-rich films with no In.", "r²SCAN": 18.0, "LAK": 17.7, "HSE06": 18.3}, {"member": "cell 6, site 164, Ga 43 (3 O and 1 H)", "note": "Its form is shallow in r²SCAN, and may ionise in a larger cell. Its form is of a sort that in HSE06 is almost never as stable as charge +1, except in Ga-rich films with no In.", "r²SCAN": 26.0, "LAK": 26.0, "HSE06": 26.9}, {"member": "cell 7, site 147, Ga 24 (3 O and 1 H)", "note": "Its form is shallow in r²SCAN, and may ionise in a larger cell. Its form leaves a lasting rearrangement of the film. Its form lies over another that a wider search found at its site. Its form is of a sort that in HSE06 is almost never as stable as charge +1, except in Ga-rich films with no In. Its form relaxes to another structure in HSE06.", "r²SCAN": 17.6, "LAK": 17.6, "HSE06": 18.0}, {"member": "cell 7, site 147, from a later search, Ga 36 (3 O and 1 H)", "note": "Its form is of a sort that in HSE06 is almost never as stable as charge +1, except in Ga-rich films with no In.", "r²SCAN": 33.4, "LAK": 33.3, "HSE06": 34.4}, {"member": "cell 8, site 88, Ga 33 (3 O and 1 H)", "note": "Its form leaves a lasting rearrangement of the film. Its form is of a sort that in HSE06 is almost never as stable as charge +1, except in Ga-rich films with no In.", "r²SCAN": 15.6, "LAK": 15.5, "HSE06": 16.6}], "agreement": {"margin": 0.2, "all methods": {"on_each_member's_sign": {"agree": 15, "disagree": 0}, "on_each_pair's_order": {"agree": 101, "disagree": 0, "too_close_to_tell": 4}}, "LAK against r²SCAN": {"on_each_member's_sign": {"agree": 15, "disagree": 0}, "on_each_pair's_order": {"agree": 103, "disagree": 0, "too_close_to_tell": 2}, "mean_difference": -0.08, "mean_absolute_difference_as_percent_of_the_mean_size": 0.6, "mean_absolute_difference_in_changes_between_members_as_percent_of_their_mean_size": 1.9}, "HSE06 against r²SCAN": {"on_each_member's_sign": {"agree": 15, "disagree": 0}, "on_each_pair's_order": {"agree": 102, "disagree": 0, "too_close_to_tell": 3}, "mean_difference": 0.687, "mean_absolute_difference_as_percent_of_the_mean_size": 3.3, "mean_absolute_difference_in_changes_between_members_as_percent_of_their_mean_size": 5.7}}}, {"quantity": "the size of ⁷¹Ga's C_Q at the nearest metal to an H on metal at charge +1, in MHz", "methods_and_checks": ["Plane-wave PAW DFT in VASP 6.6.1, with the potentials In_d, Ga_d_GW, Zn, O and H, at 450 eV, in a periodic amorphous cell of about 72 metal atoms, made self-consistent at the one k-point (¼, ¼, ¼). Each run begins with a rough one in PBEsol, which in a charged cell gives a BRMIX warning, as it starts from neutral atoms. Every run is a single point at a structure that r²SCAN relaxed in our DFT code, in a cell that a learned potential had quenched. A defect's structure is a minimum from a search about one site. It needn't be the lowest there, nor its charge the stable one. The cell has one defect for about 100 O, and a uniform background cancels any charge. Its O are matched to the perfect film's by the least movement, which also names any vacant site, and a distance from the defect is from the nearest of that site and its H. r²SCAN and LAK are meta-GGAs, and HSE06 is a screened hybrid. A quadrupole coupling, as NMR sees it, is C_Q = eQV_zz/h, where V_zz is the largest principal value in size of the electric field gradient at the nucleus, with the atoms at rest and no spin. η is that tensor's asymmetry, from 0 to 1, and near 1 the sign of C_Q means little. Q is 2.85783 for ²H, −25.58 for ¹⁷O, 772 for ¹¹⁵In, 107 for ⁷¹Ga and 122 for ⁶⁷Zn, in mb (Pyykkö, Mol. Phys. 116, 1328, 2018), the last good to 8%. The cores are frozen, so their polarisation is left out. The atoms described are any H, any hydroxyl's O, the nearest metal to any H on metal and, where electrons are trapped, the nearby metal or pair of metals whose spheres gain most s electrons in r²SCAN. Beside an H, those must also match the metals that hold the electrons in our DFT code. If that leaves no O or no metal, the most changed one is added, which is that within 4 Å whose 1s level the defect moves most, up or down. In, Ga and Zn count as bonded to O within 2.65, 2.35 and 2.5 Å, and to H within 2.45, 2.2 and 2.25, and H to O within 1.3. Against PySCF's r²SCAN with all electrons in 11 small molecules, the gradients at In, Ga and Zn were on average 10 to 12% too small with the usual potentials, and 2 to 4% with semicore ones, which free the next s and p shells. With either they were about 4% too small at O, and 3% too large at H. In four cells of amorphous InGaZnO₄, semicore potentials raised In's by 10%, Ga's by 9% and Zn's by 4%. No value here is corrected for that. In five defects' cells with the usual potentials, a cutoff of 600 eV or four k-points moved an element's in r²SCAN by under 1% on average. No larger cell was tried, and no second code has repeated a film. Against seven measured couplings of Zn, Ga and O in crystalline oxides and hydroxides, r²SCAN's median miss was 20%, which misses our bar of 15%, LAK's 20% and HSE06's 18%. r²SCAN's were 20 to 26% too small at three Ga, 43% at the one Zn, and up to 17% too large at three O. With semicore potentials, which we tried afterwards, its median miss was 18%. We found none at In or H, or in a film."], "members": [{"member": "cell 1, site 110, Ga 46 (3 O and 1 H)", "r²SCAN": 10.3, "LAK": 10.4, "HSE06": 10.5}, {"member": "cell 1, site 111, Ga 35 (3 O and 1 H)", "r²SCAN": 13.5, "LAK": 13.5, "HSE06": 13.8}, {"member": "cell 1, site 145, Ga 28 (4 O and 1 H)", "r²SCAN": 11.6, "LAK": 11.7, "HSE06": 11.7}, {"member": "cell 2, site 116, Ga 27 (3 O and 1 H)", "note": "Its form leaves a lasting rearrangement of the film.", "r²SCAN": 12.7, "LAK": 12.9, "HSE06": 13.4}, {"member": "cell 2, site 166, Ga 43 (3 O and 1 H)", "note": "Its form leaves a lasting rearrangement of the film.", "r²SCAN": 14.5, "LAK": 14.7, "HSE06": 15.5}, {"member": "cell 3, site 116, Ga 45 (3 O and 1 H)", "note": "Its form leaves a lasting rearrangement of the film.", "r²SCAN": 9.2, "LAK": 9.0, "HSE06": 9.8}, {"member": "cell 3, site 84, Ga 38 (3 O and 1 H)", "r²SCAN": 28.1, "LAK": 27.8, "HSE06": 28.9}, {"member": "cell 4, site 114, Ga 35 (3 O and 1 H)", "r²SCAN": 25.6, "LAK": 25.6, "HSE06": 26.6}, {"member": "cell 4, site 130, Ga 30 (3 O and 1 H)", "r²SCAN": 15.3, "LAK": 15.3, "HSE06": 16.0}, {"member": "cell 4, site 86, Ga 47 (3 O and 1 H)", "note": "Its form leaves a lasting rearrangement of the film.", "r²SCAN": 16.1, "LAK": 16.0, "HSE06": 16.5}, {"member": "cell 5, site 166, Ga 43 (4 O and 1 H)", "r²SCAN": 20.3, "LAK": 20.5, "HSE06": 21.2}, {"member": "cell 5, site 99, Ga 27 (3 O and 1 H)", "r²SCAN": 16.6, "LAK": 16.4, "HSE06": 17.6}, {"member": "cell 6, site 164, Ga 43 (4 O and 1 H)", "r²SCAN": 20.3, "LAK": 20.3, "HSE06": 21.1}, {"member": "cell 8, site 88, Ga 33 (3 O and 1 H)", "r²SCAN": 30.2, "LAK": 30.2, "HSE06": 31.9}], "agreement": {"margin": 0.2, "all methods": {"on_each_member's_sign": {"agree": 14, "disagree": 0}, "on_each_pair's_order": {"agree": 90, "disagree": 0, "too_close_to_tell": 1}}, "LAK against r²SCAN": {"on_each_member's_sign": {"agree": 14, "disagree": 0}, "on_each_pair's_order": {"agree": 90, "disagree": 0, "too_close_to_tell": 1}, "mean_difference": 0.0, "mean_absolute_difference_as_percent_of_the_mean_size": 0.7, "mean_absolute_difference_in_changes_between_members_as_percent_of_their_mean_size": 2.4}, "HSE06 against r²SCAN": {"on_each_member's_sign": {"agree": 14, "disagree": 0}, "on_each_pair's_order": {"agree": 90, "disagree": 0, "too_close_to_tell": 1}, "mean_difference": 0.729, "mean_absolute_difference_as_percent_of_the_mean_size": 4.2, "mean_absolute_difference_in_changes_between_members_as_percent_of_their_mean_size": 6.1}}}, {"quantity": "the size of ²H's C_Q at an H on metal at charge −1 (with two electrons trapped on metals), in MHz", "methods_and_checks": ["Plane-wave PAW DFT in VASP 6.6.1, with the potentials In_d, Ga_d_GW, Zn, O and H, at 450 eV, in a periodic amorphous cell of about 72 metal atoms, made self-consistent at the one k-point (¼, ¼, ¼). Each run begins with a rough one in PBEsol, which in a charged cell gives a BRMIX warning, as it starts from neutral atoms. Every run is a single point at a structure that r²SCAN relaxed in our DFT code, in a cell that a learned potential had quenched. A defect's structure is a minimum from a search about one site. It needn't be the lowest there, nor its charge the stable one. The cell has one defect for about 100 O, and a uniform background cancels any charge. Its O are matched to the perfect film's by the least movement, which also names any vacant site, and a distance from the defect is from the nearest of that site and its H. r²SCAN and LAK are meta-GGAs, and HSE06 is a screened hybrid. A quadrupole coupling, as NMR sees it, is C_Q = eQV_zz/h, where V_zz is the largest principal value in size of the electric field gradient at the nucleus, with the atoms at rest and no spin. η is that tensor's asymmetry, from 0 to 1, and near 1 the sign of C_Q means little. Q is 2.85783 for ²H, −25.58 for ¹⁷O, 772 for ¹¹⁵In, 107 for ⁷¹Ga and 122 for ⁶⁷Zn, in mb (Pyykkö, Mol. Phys. 116, 1328, 2018), the last good to 8%. The cores are frozen, so their polarisation is left out. The atoms described are any H, any hydroxyl's O, the nearest metal to any H on metal and, where electrons are trapped, the nearby metal or pair of metals whose spheres gain most s electrons in r²SCAN. Beside an H, those must also match the metals that hold the electrons in our DFT code. If that leaves no O or no metal, the most changed one is added, which is that within 4 Å whose 1s level the defect moves most, up or down. In, Ga and Zn count as bonded to O within 2.65, 2.35 and 2.5 Å, and to H within 2.45, 2.2 and 2.25, and H to O within 1.3. Against PySCF's r²SCAN with all electrons in 11 small molecules, the gradients at In, Ga and Zn were on average 10 to 12% too small with the usual potentials, and 2 to 4% with semicore ones, which free the next s and p shells. With either they were about 4% too small at O, and 3% too large at H. In four cells of amorphous InGaZnO₄, semicore potentials raised In's by 10%, Ga's by 9% and Zn's by 4%. No value here is corrected for that. In five defects' cells with the usual potentials, a cutoff of 600 eV or four k-points moved an element's in r²SCAN by under 1% on average. No larger cell was tried, and no second code has repeated a film. Against seven measured couplings of Zn, Ga and O in crystalline oxides and hydroxides, r²SCAN's median miss was 20%, which misses our bar of 15%, LAK's 20% and HSE06's 18%. r²SCAN's were 20 to 26% too small at three Ga, 43% at the one Zn, and up to 17% too large at three O. With semicore potentials, which we tried afterwards, its median miss was 18%. We found none at In or H, or in a film."], "members": [{"member": "cell 1, site 110, H 167 (Ga)", "note": "Its form lies over another that a wider search found at its site. Its form is of a sort that in HSE06 is almost never as stable as charge +1, except in Ga-rich films with no In.", "r²SCAN": 0.077, "LAK": 0.081, "HSE06": 0.078}, {"member": "cell 1, site 111, H 167 (InGa)", "note": "Its form leaves a lasting rearrangement of the film. Its form is of a sort that in HSE06 is almost never as stable as charge +1, except in Ga-rich films with no In.", "r²SCAN": 0.076, "LAK": 0.079, "HSE06": 0.076}, {"member": "cell 1, site 145, H 167 (InGa)", "note": "Its form is of a sort that in HSE06 is almost never as stable as charge +1, except in Ga-rich films with no In.", "r²SCAN": 0.042, "LAK": 0.044, "HSE06": 0.044}, {"member": "cell 2, site 116, H 167 (InZn)", "note": "Its form leaves a lasting rearrangement of the film. Its form is of a sort that in HSE06 is almost never as stable as charge +1, except in Ga-rich films with no In.", "r²SCAN": 0.059, "LAK": 0.061, "HSE06": 0.061}, {"member": "cell 2, site 166, H 167 (InGa)", "note": "Its form leaves a lasting rearrangement of the film. Its form lies over another that a wider search found at its site. Its form is of a sort that in HSE06 is almost never as stable as charge +1, except in Ga-rich films with no In.", "r²SCAN": 0.062, "LAK": 0.064, "HSE06": 0.065}, {"member": "cell 2, site 81, H 167 (InGa)", "note": "Its form is shallow in r²SCAN, and may ionise in a larger cell. Its form lies over another that a wider search found at its site. Its form is of a sort that in HSE06 is almost never as stable as charge +1, except in Ga-rich films with no In.", "r²SCAN": 0.07, "LAK": 0.072, "HSE06": 0.072}, {"member": "cell 2, site 81, from a later search, H 167 (InZn)", "note": "Its form is shallow in r²SCAN, and may ionise in a larger cell. Its form is of a sort that in HSE06 is almost never as stable as charge +1, except in Ga-rich films with no In.", "r²SCAN": 0.035, "LAK": 0.037, "HSE06": 0.037}, {"member": "cell 3, site 116, H 167 (GaZn)", "note": "Its form lies over another that a wider search found at its site. Its form is of a sort that in HSE06 is almost never as stable as charge +1, except in Ga-rich films with no In.", "r²SCAN": 0.057, "LAK": 0.059, "HSE06": 0.058}, {"member": "cell 3, site 116, from a later search, H 167 (Zn2)", "note": "Its form is shallow in r²SCAN, and may ionise in a larger cell. Its form lies over another that a wider search found at its site. Its form is of a sort that in HSE06 is almost never as stable as charge +1, except in Ga-rich films with no In.", "r²SCAN": 0.051, "LAK": 0.053, "HSE06": 0.052}, {"member": "cell 3, site 84, H 167 (Ga)", "note": "Its form leaves a lasting rearrangement of the film. Its form is of a sort that in HSE06 is almost never as stable as charge +1, except in Ga-rich films with no In.", "r²SCAN": 0.078, "LAK": 0.081, "HSE06": 0.078}, {"member": "cell 3, site 93, H 167 (Zn2)", "note": "Its form leaves a lasting rearrangement of the film. Its form is of a sort that in HSE06 is almost never as stable as charge +1, except in Ga-rich films with no In.", "r²SCAN": 0.054, "LAK": 0.055, "HSE06": 0.056}, {"member": "cell 4, site 114, H 167 (Ga)", "note": "Its form is shallow in r²SCAN, and may ionise in a larger cell. Its form leaves a lasting rearrangement of the film. Its form lies over another that a wider search found at its site. Its form is of a sort that in HSE06 is almost never as stable as charge +1, except in Ga-rich films with no In.", "r²SCAN": 0.07, "LAK": 0.073, "HSE06": 0.071}, {"member": "cell 4, site 130, H 167 (GaZn)", "note": "Its form is of a sort that in HSE06 is almost never as stable as charge +1, except in Ga-rich films with no In.", "r²SCAN": 0.07, "LAK": 0.072, "HSE06": 0.074}, {"member": "cell 4, site 86, H 167 (GaZn)", "note": "Its form is of a sort that in HSE06 is almost never as stable as charge +1, except in Ga-rich films with no In.", "r²SCAN": 0.067, "LAK": 0.07, "HSE06": 0.069}, {"member": "cell 5, site 152, H 167 (In)", "note": "Its form is of a sort that in HSE06 is almost never as stable as charge +1, except in Ga-rich films with no In.", "r²SCAN": 0.069, "LAK": 0.072, "HSE06": 0.069}, {"member": "cell 5, site 166, H 167 (Zn2)", "note": "Its form is shallow in r²SCAN, and may ionise in a larger cell. Its form is of a sort that in HSE06 is almost never as stable as charge +1, except in Ga-rich films with no In.", "r²SCAN": 0.066, "LAK": 0.068, "HSE06": 0.069}, {"member": "cell 5, site 99, H 167 (Ga)", "note": "Its form is of a sort that in HSE06 is almost never as stable as charge +1, except in Ga-rich films with no In.", "r²SCAN": 0.066, "LAK": 0.069, "HSE06": 0.067}, {"member": "cell 6, site 106, H 167 (Ga)", "note": "Its form is of a sort that in HSE06 is almost never as stable as charge +1, except in Ga-rich films with no In.", "r²SCAN": 0.072, "LAK": 0.075, "HSE06": 0.073}, {"member": "cell 6, site 156, H 167 (In3)", "note": "Its form is shallow in r²SCAN, and may ionise in a larger cell. Its form lies over another that a wider search found at its site. Its form is of a sort that in HSE06 is almost never as stable as charge +1, except in Ga-rich films with no In.", "r²SCAN": 0.023, "LAK": 0.024, "HSE06": 0.024}, {"member": "cell 6, site 156, from a later search, H 167 (InZn)", "note": "Its form is shallow in r²SCAN, and may ionise in a larger cell. Its form is of a sort that in HSE06 is almost never as stable as charge +1, except in Ga-rich films with no In.", "r²SCAN": 0.075, "LAK": 0.078, "HSE06": 0.078}, {"member": "cell 6, site 164, H 167 (GaZn)", "note": "Its form is shallow in r²SCAN, and may ionise in a larger cell. Its form is of a sort that in HSE06 is almost never as stable as charge +1, except in Ga-rich films with no In.", "r²SCAN": 0.085, "LAK": 0.087, "HSE06": 0.088}, {"member": "cell 7, site 136, H 167 (InZn)", "note": "Its form leaves a lasting rearrangement of the film. Its form is of a sort that in HSE06 is almost never as stable as charge +1, except in Ga-rich films with no In.", "r²SCAN": 0.049, "LAK": 0.05, "HSE06": 0.052}, {"member": "cell 7, site 147, H 167 (GaZn)", "note": "Its form is shallow in r²SCAN, and may ionise in a larger cell. Its form leaves a lasting rearrangement of the film. Its form lies over another that a wider search found at its site. Its form is of a sort that in HSE06 is almost never as stable as charge +1, except in Ga-rich films with no In. Its form relaxes to another structure in HSE06.", "r²SCAN": 0.068, "LAK": 0.07, "HSE06": 0.069}, {"member": "cell 7, site 147, from a later search, H 167 (Ga)", "note": "Its form is of a sort that in HSE06 is almost never as stable as charge +1, except in Ga-rich films with no In.", "r²SCAN": 0.074, "LAK": 0.077, "HSE06": 0.075}, {"member": "cell 7, site 152, H 167 (GaZn)", "note": "Its form is shallow in r²SCAN, and may ionise in a larger cell. Its form is of a sort that in HSE06 is almost never as stable as charge +1, except in Ga-rich films with no In.", "r²SCAN": 0.09, "LAK": 0.093, "HSE06": 0.093}, {"member": "cell 8, site 127, H 167 (In)", "note": "Its form leaves a lasting rearrangement of the film. Its form lies over another that a wider search found at its site. Its form is of a sort that in HSE06 is almost never as stable as charge +1, except in Ga-rich films with no In.", "r²SCAN": 0.045, "LAK": 0.047, "HSE06": 0.046}, {"member": "cell 8, site 85, H 167 (In2)", "note": "Its form is shallow in r²SCAN, and may ionise in a larger cell. Its form lies over another that a wider search found at its site. Its form is of a sort that in HSE06 is almost never as stable as charge +1, except in Ga-rich films with no In.", "r²SCAN": 0.079, "LAK": 0.082, "HSE06": 0.081}, {"member": "cell 8, site 85, from a later search, H 167 (In2)", "note": "Its form lies over another that a wider search found at its site. Its form is of a sort that in HSE06 is almost never as stable as charge +1, except in Ga-rich films with no In. Its form relaxes to another structure in HSE06.", "r²SCAN": 0.023, "LAK": 0.024, "HSE06": 0.024}, {"member": "cell 8, site 88, H 167 (InGa)", "note": "Its form leaves a lasting rearrangement of the film. Its form is of a sort that in HSE06 is almost never as stable as charge +1, except in Ga-rich films with no In.", "r²SCAN": 0.089, "LAK": 0.092, "HSE06": 0.091}], "agreement": {"margin": 0.002, "all methods": {"on_each_member's_sign": {"agree": 29, "disagree": 0}, "on_each_pair's_order": {"agree": 359, "disagree": 0, "too_close_to_tell": 47}}, "LAK against r²SCAN": {"on_each_member's_sign": {"agree": 29, "disagree": 0}, "on_each_pair's_order": {"agree": 369, "disagree": 0, "too_close_to_tell": 37}, "mean_difference": 0.00234, "mean_absolute_difference_as_percent_of_the_mean_size": 3.7, "mean_absolute_difference_in_changes_between_members_as_percent_of_their_mean_size": 4.2}, "HSE06 against r²SCAN": {"on_each_member's_sign": {"agree": 29, "disagree": 0}, "on_each_pair's_order": {"agree": 362, "disagree": 0, "too_close_to_tell": 44}, "mean_difference": 0.00169, "mean_absolute_difference_as_percent_of_the_mean_size": 2.7, "mean_absolute_difference_in_changes_between_members_as_percent_of_their_mean_size": 5.9}}}, {"quantity": "the size of ²H's C_Q at an H on metal at charge +1, in MHz", "methods_and_checks": ["Plane-wave PAW DFT in VASP 6.6.1, with the potentials In_d, Ga_d_GW, Zn, O and H, at 450 eV, in a periodic amorphous cell of about 72 metal atoms, made self-consistent at the one k-point (¼, ¼, ¼). Each run begins with a rough one in PBEsol, which in a charged cell gives a BRMIX warning, as it starts from neutral atoms. Every run is a single point at a structure that r²SCAN relaxed in our DFT code, in a cell that a learned potential had quenched. A defect's structure is a minimum from a search about one site. It needn't be the lowest there, nor its charge the stable one. The cell has one defect for about 100 O, and a uniform background cancels any charge. Its O are matched to the perfect film's by the least movement, which also names any vacant site, and a distance from the defect is from the nearest of that site and its H. r²SCAN and LAK are meta-GGAs, and HSE06 is a screened hybrid. A quadrupole coupling, as NMR sees it, is C_Q = eQV_zz/h, where V_zz is the largest principal value in size of the electric field gradient at the nucleus, with the atoms at rest and no spin. η is that tensor's asymmetry, from 0 to 1, and near 1 the sign of C_Q means little. Q is 2.85783 for ²H, −25.58 for ¹⁷O, 772 for ¹¹⁵In, 107 for ⁷¹Ga and 122 for ⁶⁷Zn, in mb (Pyykkö, Mol. Phys. 116, 1328, 2018), the last good to 8%. The cores are frozen, so their polarisation is left out. The atoms described are any H, any hydroxyl's O, the nearest metal to any H on metal and, where electrons are trapped, the nearby metal or pair of metals whose spheres gain most s electrons in r²SCAN. Beside an H, those must also match the metals that hold the electrons in our DFT code. If that leaves no O or no metal, the most changed one is added, which is that within 4 Å whose 1s level the defect moves most, up or down. In, Ga and Zn count as bonded to O within 2.65, 2.35 and 2.5 Å, and to H within 2.45, 2.2 and 2.25, and H to O within 1.3. Against PySCF's r²SCAN with all electrons in 11 small molecules, the gradients at In, Ga and Zn were on average 10 to 12% too small with the usual potentials, and 2 to 4% with semicore ones, which free the next s and p shells. With either they were about 4% too small at O, and 3% too large at H. In four cells of amorphous InGaZnO₄, semicore potentials raised In's by 10%, Ga's by 9% and Zn's by 4%. No value here is corrected for that. In five defects' cells with the usual potentials, a cutoff of 600 eV or four k-points moved an element's in r²SCAN by under 1% on average. No larger cell was tried, and no second code has repeated a film. Against seven measured couplings of Zn, Ga and O in crystalline oxides and hydroxides, r²SCAN's median miss was 20%, which misses our bar of 15%, LAK's 20% and HSE06's 18%. r²SCAN's were 20 to 26% too small at three Ga, 43% at the one Zn, and up to 17% too large at three O. With semicore potentials, which we tried afterwards, its median miss was 18%. We found none at In or H, or in a film."], "members": [{"member": "cell 1, site 110, H 167 (GaZn)", "r²SCAN": 0.078, "LAK": 0.081, "HSE06": 0.081}, {"member": "cell 1, site 111, H 167 (InGa)", "r²SCAN": 0.07, "LAK": 0.074, "HSE06": 0.071}, {"member": "cell 1, site 145, H 167 (InGa)", "r²SCAN": 0.044, "LAK": 0.046, "HSE06": 0.045}, {"member": "cell 2, site 116, H 167 (InGa)", "note": "Its form leaves a lasting rearrangement of the film.", "r²SCAN": 0.05, "LAK": 0.052, "HSE06": 0.051}, {"member": "cell 2, site 166, H 167 (InGa)", "note": "Its form leaves a lasting rearrangement of the film.", "r²SCAN": 0.063, "LAK": 0.065, "HSE06": 0.065}, {"member": "cell 2, site 81, H 167 (In2)", "r²SCAN": 0.048, "LAK": 0.05, "HSE06": 0.05}, {"member": "cell 3, site 116, H 167 (GaZn)", "note": "Its form leaves a lasting rearrangement of the film.", "r²SCAN": 0.077, "LAK": 0.08, "HSE06": 0.079}, {"member": "cell 3, site 84, H 167 (Ga)", "r²SCAN": 0.083, "LAK": 0.086, "HSE06": 0.083}, {"member": "cell 3, site 93, H 167 (Zn2)", "r²SCAN": 0.058, "LAK": 0.06, "HSE06": 0.06}, {"member": "cell 4, site 114, H 167 (InGa)", "r²SCAN": 0.065, "LAK": 0.068, "HSE06": 0.065}, {"member": "cell 4, site 130, H 167 (GaZn)", "r²SCAN": 0.075, "LAK": 0.077, "HSE06": 0.078}, {"member": "cell 4, site 86, H 167 (GaZn)", "note": "Its form leaves a lasting rearrangement of the film.", "r²SCAN": 0.069, "LAK": 0.071, "HSE06": 0.071}, {"member": "cell 5, site 152, H 167 (In2)", "note": "Its form leaves a lasting rearrangement of the film. Its form lies over another that a wider search found at its site.", "r²SCAN": 0.06, "LAK": 0.063, "HSE06": 0.062}, {"member": "cell 5, site 166, H 167 (GaZn)", "r²SCAN": 0.036, "LAK": 0.037, "HSE06": 0.037}, {"member": "cell 5, site 99, H 167 (InGa)", "r²SCAN": 0.066, "LAK": 0.069, "HSE06": 0.068}, {"member": "cell 6, site 106, H 167 (In2)", "r²SCAN": 0.066, "LAK": 0.07, "HSE06": 0.068}, {"member": "cell 6, site 156, H 167 (InZn)", "note": "Its form lies over another that a wider search found at its site.", "r²SCAN": 0.065, "LAK": 0.068, "HSE06": 0.067}, {"member": "cell 6, site 164, H 167 (GaZn)", "r²SCAN": 0.057, "LAK": 0.059, "HSE06": 0.059}, {"member": "cell 7, site 136, H 167 (InZn)", "note": "Its form leaves a lasting rearrangement of the film.", "r²SCAN": 0.049, "LAK": 0.05, "HSE06": 0.051}, {"member": "cell 7, site 147, H 167 (GaZn)", "r²SCAN": 0.077, "LAK": 0.079, "HSE06": 0.079}, {"member": "cell 7, site 152, H 167 (In)", "note": "Its form relaxes to another structure in HSE06.", "r²SCAN": 0.053, "LAK": 0.056, "HSE06": 0.053}, {"member": "cell 8, site 127, H 167 (In2)", "r²SCAN": 0.03, "LAK": 0.032, "HSE06": 0.032}, {"member": "cell 8, site 85, H 167 (In2)", "r²SCAN": 0.059, "LAK": 0.061, "HSE06": 0.061}, {"member": "cell 8, site 88, H 167 (InGa2)", "r²SCAN": 0.076, "LAK": 0.078, "HSE06": 0.079}], "agreement": {"margin": 0.002, "all methods": {"on_each_member's_sign": {"agree": 24, "disagree": 0}, "on_each_pair's_order": {"agree": 244, "disagree": 0, "too_close_to_tell": 32}}, "LAK against r²SCAN": {"on_each_member's_sign": {"agree": 24, "disagree": 0}, "on_each_pair's_order": {"agree": 247, "disagree": 0, "too_close_to_tell": 29}, "mean_difference": 0.00242, "mean_absolute_difference_as_percent_of_the_mean_size": 3.9, "mean_absolute_difference_in_changes_between_members_as_percent_of_their_mean_size": 5.2}, "HSE06 against r²SCAN": {"on_each_member's_sign": {"agree": 24, "disagree": 0}, "on_each_pair's_order": {"agree": 247, "disagree": 0, "too_close_to_tell": 29}, "mean_difference": 0.00171, "mean_absolute_difference_as_percent_of_the_mean_size": 2.8, "mean_absolute_difference_in_changes_between_members_as_percent_of_their_mean_size": 5.6}}}, {"quantity": "the size of ¹¹⁵In's C_Q at a metal with a share of the trapped electrons at charge −1 (with two electrons trapped on metals), in MHz", "methods_and_checks": ["Plane-wave PAW DFT in VASP 6.6.1, with the potentials In_d, Ga_d_GW, Zn, O and H, at 450 eV, in a periodic amorphous cell of about 72 metal atoms, made self-consistent at the one k-point (¼, ¼, ¼). Each run begins with a rough one in PBEsol, which in a charged cell gives a BRMIX warning, as it starts from neutral atoms. Every run is a single point at a structure that r²SCAN relaxed in our DFT code, in a cell that a learned potential had quenched. A defect's structure is a minimum from a search about one site. It needn't be the lowest there, nor its charge the stable one. The cell has one defect for about 100 O, and a uniform background cancels any charge. Its O are matched to the perfect film's by the least movement, which also names any vacant site, and a distance from the defect is from the nearest of that site and its H. r²SCAN and LAK are meta-GGAs, and HSE06 is a screened hybrid. A quadrupole coupling, as NMR sees it, is C_Q = eQV_zz/h, where V_zz is the largest principal value in size of the electric field gradient at the nucleus, with the atoms at rest and no spin. η is that tensor's asymmetry, from 0 to 1, and near 1 the sign of C_Q means little. Q is 2.85783 for ²H, −25.58 for ¹⁷O, 772 for ¹¹⁵In, 107 for ⁷¹Ga and 122 for ⁶⁷Zn, in mb (Pyykkö, Mol. Phys. 116, 1328, 2018), the last good to 8%. The cores are frozen, so their polarisation is left out. The atoms described are any H, any hydroxyl's O, the nearest metal to any H on metal and, where electrons are trapped, the nearby metal or pair of metals whose spheres gain most s electrons in r²SCAN. Beside an H, those must also match the metals that hold the electrons in our DFT code. If that leaves no O or no metal, the most changed one is added, which is that within 4 Å whose 1s level the defect moves most, up or down. In, Ga and Zn count as bonded to O within 2.65, 2.35 and 2.5 Å, and to H within 2.45, 2.2 and 2.25, and H to O within 1.3. Against PySCF's r²SCAN with all electrons in 11 small molecules, the gradients at In, Ga and Zn were on average 10 to 12% too small with the usual potentials, and 2 to 4% with semicore ones, which free the next s and p shells. With either they were about 4% too small at O, and 3% too large at H. In four cells of amorphous InGaZnO₄, semicore potentials raised In's by 10%, Ga's by 9% and Zn's by 4%. No value here is corrected for that. In five defects' cells with the usual potentials, a cutoff of 600 eV or four k-points moved an element's in r²SCAN by under 1% on average. No larger cell was tried, and no second code has repeated a film. Against seven measured couplings of Zn, Ga and O in crystalline oxides and hydroxides, r²SCAN's median miss was 20%, which misses our bar of 15%, LAK's 20% and HSE06's 18%. r²SCAN's were 20 to 26% too small at three Ga, 43% at the one Zn, and up to 17% too large at three O. With semicore potentials, which we tried afterwards, its median miss was 18%. We found none at In or H, or in a film."], "members": [{"member": "cell 1, site 110, In 10 (4 O)", "note": "Its form lies over another that a wider search found at its site. Its form is of a sort that in HSE06 is almost never as stable as charge +1, except in Ga-rich films with no In.", "r²SCAN": 241.0, "LAK": 255.0, "HSE06": 257.0}, {"member": "cell 1, site 111, In 12 (4 O and 1 H)", "note": "Its form leaves a lasting rearrangement of the film. Its form is of a sort that in HSE06 is almost never as stable as charge +1, except in Ga-rich films with no In.", "r²SCAN": 374.0, "LAK": 384.0, "HSE06": 399.0}, {"member": "cell 1, site 145, In 3 (3 O)", "note": "Its form is of a sort that in HSE06 is almost never as stable as charge +1, except in Ga-rich films with no In.", "r²SCAN": 383.0, "LAK": 386.0, "HSE06": 402.0}, {"member": "cell 1, site 145, In 8 (3 O)", "note": "Its form is of a sort that in HSE06 is almost never as stable as charge +1, except in Ga-rich films with no In.", "r²SCAN": 183.0, "LAK": 188.0, "HSE06": 195.0}, {"member": "cell 2, site 116, In 19 (3 O)", "note": "Its form leaves a lasting rearrangement of the film. Its form is of a sort that in HSE06 is almost never as stable as charge +1, except in Ga-rich films with no In.", "r²SCAN": 480.0, "LAK": 483.0, "HSE06": 506.0}, {"member": "cell 2, site 166, In 18 (4 O)", "note": "Its form leaves a lasting rearrangement of the film. Its form lies over another that a wider search found at its site. Its form is of a sort that in HSE06 is almost never as stable as charge +1, except in Ga-rich films with no In.", "r²SCAN": 284.0, "LAK": 292.0, "HSE06": 306.0}, {"member": "cell 2, site 81, In 15 (4 O)", "note": "Its form is shallow in r²SCAN, and may ionise in a larger cell. Its form lies over another that a wider search found at its site. Its form is of a sort that in HSE06 is almost never as stable as charge +1, except in Ga-rich films with no In.", "r²SCAN": 316.0, "LAK": 333.0, "HSE06": 337.0}, {"member": "cell 2, site 81, In 6 (4 O and 1 H)", "note": "Its form is shallow in r²SCAN, and may ionise in a larger cell. Its form lies over another that a wider search found at its site. Its form is of a sort that in HSE06 is almost never as stable as charge +1, except in Ga-rich films with no In.", "r²SCAN": 280.0, "LAK": 295.0, "HSE06": 304.0}, {"member": "cell 2, site 81, from a later search, In 15 (4 O and 1 H)", "note": "Its form is shallow in r²SCAN, and may ionise in a larger cell. Its form is of a sort that in HSE06 is almost never as stable as charge +1, except in Ga-rich films with no In.", "r²SCAN": 141.0, "LAK": 146.0, "HSE06": 151.0}, {"member": "cell 2, site 81, from a later search, In 6 (4 O)", "note": "Its form is shallow in r²SCAN, and may ionise in a larger cell. Its form is of a sort that in HSE06 is almost never as stable as charge +1, except in Ga-rich films with no In.", "r²SCAN": 356.0, "LAK": 368.0, "HSE06": 377.0}, {"member": "cell 3, site 116, In 1 (3 O)", "note": "Its form lies over another that a wider search found at its site. Its form is of a sort that in HSE06 is almost never as stable as charge +1, except in Ga-rich films with no In.", "r²SCAN": 211.0, "LAK": 219.0, "HSE06": 229.0}, {"member": "cell 3, site 84, In 13 (3 O)", "note": "Its form leaves a lasting rearrangement of the film. Its form is of a sort that in HSE06 is almost never as stable as charge +1, except in Ga-rich films with no In.", "r²SCAN": 567.0, "LAK": 579.0, "HSE06": 594.0}, {"member": "cell 3, site 93, In 20 (3 O)", "note": "Its form leaves a lasting rearrangement of the film. Its form is of a sort that in HSE06 is almost never as stable as charge +1, except in Ga-rich films with no In.", "r²SCAN": 503.0, "LAK": 509.0, "HSE06": 530.0}, {"member": "cell 4, site 114, In 8 (4 O)", "note": "Its form is shallow in r²SCAN, and may ionise in a larger cell. Its form leaves a lasting rearrangement of the film. Its form lies over another that a wider search found at its site. Its form is of a sort that in HSE06 is almost never as stable as charge +1, except in Ga-rich films with no In.", "r²SCAN": 295.0, "LAK": 311.0, "HSE06": 328.0}, {"member": "cell 4, site 130, In 15 (3 O)", "note": "Its form is of a sort that in HSE06 is almost never as stable as charge +1, except in Ga-rich films with no In.", "r²SCAN": 530.0, "LAK": 533.0, "HSE06": 560.0}, {"member": "cell 4, site 86, In 16 (3 O)", "note": "Its form is of a sort that in HSE06 is almost never as stable as charge +1, except in Ga-rich films with no In.", "r²SCAN": 320.0, "LAK": 323.0, "HSE06": 332.0}, {"member": "cell 4, site 86, In 20 (4 O)", "note": "Its form is of a sort that in HSE06 is almost never as stable as charge +1, except in Ga-rich films with no In.", "r²SCAN": 237.0, "LAK": 246.0, "HSE06": 254.0}, {"member": "cell 5, site 152, In 7 (4 O)", "note": "Its form is of a sort that in HSE06 is almost never as stable as charge +1, except in Ga-rich films with no In.", "r²SCAN": 235.0, "LAK": 240.0, "HSE06": 249.0}, {"member": "cell 5, site 99, In 20 (2 O)", "note": "Its form is of a sort that in HSE06 is almost never as stable as charge +1, except in Ga-rich films with no In.", "r²SCAN": 566.0, "LAK": 574.0, "HSE06": 591.0}, {"member": "cell 6, site 106, In 2 (4 O)", "note": "Its form is of a sort that in HSE06 is almost never as stable as charge +1, except in Ga-rich films with no In.", "r²SCAN": 335.0, "LAK": 335.0, "HSE06": 350.0}, {"member": "cell 6, site 106, In 9 (4 O)", "note": "Its form is of a sort that in HSE06 is almost never as stable as charge +1, except in Ga-rich films with no In.", "r²SCAN": 235.0, "LAK": 244.0, "HSE06": 250.0}, {"member": "cell 6, site 156, In 23 (4 O)", "note": "Its form is shallow in r²SCAN, and may ionise in a larger cell. Its form lies over another that a wider search found at its site. Its form is of a sort that in HSE06 is almost never as stable as charge +1, except in Ga-rich films with no In.", "r²SCAN": 262.0, "LAK": 273.0, "HSE06": 282.0}, {"member": "cell 6, site 156, from a later search, In 22 (4 O)", "note": "Its form is shallow in r²SCAN, and may ionise in a larger cell. Its form is of a sort that in HSE06 is almost never as stable as charge +1, except in Ga-rich films with no In.", "r²SCAN": 284.0, "LAK": 285.0, "HSE06": 302.0}, {"member": "cell 6, site 156, from a later search, In 5 (3 O)", "note": "Its form is shallow in r²SCAN, and may ionise in a larger cell. Its form is of a sort that in HSE06 is almost never as stable as charge +1, except in Ga-rich films with no In.", "r²SCAN": 289.0, "LAK": 290.0, "HSE06": 307.0}, {"member": "cell 6, site 164, In 7 (3 O)", "note": "Its form is shallow in r²SCAN, and may ionise in a larger cell. Its form is of a sort that in HSE06 is almost never as stable as charge +1, except in Ga-rich films with no In.", "r²SCAN": 162.0, "LAK": 174.0, "HSE06": 181.0}, {"member": "cell 7, site 136, In 16 (3 O)", "note": "Its form leaves a lasting rearrangement of the film. Its form is of a sort that in HSE06 is almost never as stable as charge +1, except in Ga-rich films with no In.", "r²SCAN": 333.0, "LAK": 340.0, "HSE06": 351.0}, {"member": "cell 7, site 147, In 10 (4 O)", "note": "Its form is shallow in r²SCAN, and may ionise in a larger cell. Its form leaves a lasting rearrangement of the film. Its form lies over another that a wider search found at its site. Its form is of a sort that in HSE06 is almost never as stable as charge +1, except in Ga-rich films with no In. Its form relaxes to another structure in HSE06.", "r²SCAN": 335.0, "LAK": 345.0, "HSE06": 364.0}, {"member": "cell 7, site 152, In 12 (2 O)", "note": "Its form is shallow in r²SCAN, and may ionise in a larger cell. Its form is of a sort that in HSE06 is almost never as stable as charge +1, except in Ga-rich films with no In.", "r²SCAN": 418.0, "LAK": 427.0, "HSE06": 433.0}, {"member": "cell 8, site 127, In 13 (3 O and 1 H)", "note": "Its form leaves a lasting rearrangement of the film. Its form lies over another that a wider search found at its site. Its form is of a sort that in HSE06 is almost never as stable as charge +1, except in Ga-rich films with no In.", "r²SCAN": 336.0, "LAK": 337.0, "HSE06": 348.0}, {"member": "cell 8, site 127, In 19 (4 O)", "note": "Its form leaves a lasting rearrangement of the film. Its form lies over another that a wider search found at its site. Its form is of a sort that in HSE06 is almost never as stable as charge +1, except in Ga-rich films with no In.", "r²SCAN": 262.0, "LAK": 273.0, "HSE06": 279.0}, {"member": "cell 8, site 85, from a later search, In 15 (5 O)", "note": "Its form lies over another that a wider search found at its site. Its form is of a sort that in HSE06 is almost never as stable as charge +1, except in Ga-rich films with no In. Its form relaxes to another structure in HSE06.", "r²SCAN": 157.0, "LAK": 160.0, "HSE06": 167.0}, {"member": "cell 8, site 85, from a later search, In 21 (3 O)", "note": "Its form lies over another that a wider search found at its site. Its form is of a sort that in HSE06 is almost never as stable as charge +1, except in Ga-rich films with no In. Its form relaxes to another structure in HSE06.", "r²SCAN": 327.0, "LAK": 337.0, "HSE06": 348.0}], "agreement": {"margin": 2.0, "all methods": {"on_each_member's_sign": {"agree": 32, "disagree": 0}, "on_each_pair's_order": {"agree": 475, "disagree": 5, "too_close_to_tell": 16}}, "LAK against r²SCAN": {"on_each_member's_sign": {"agree": 32, "disagree": 0}, "on_each_pair's_order": {"agree": 475, "disagree": 5, "too_close_to_tell": 16}, "mean_difference": 7.72, "mean_absolute_difference_as_percent_of_the_mean_size": 2.4, "mean_absolute_difference_in_changes_between_members_as_percent_of_their_mean_size": 4.3}, "HSE06 against r²SCAN": {"on_each_member's_sign": {"agree": 32, "disagree": 0}, "on_each_pair's_order": {"agree": 478, "disagree": 2, "too_close_to_tell": 16}, "mean_difference": 19.6, "mean_absolute_difference_as_percent_of_the_mean_size": 6.1, "mean_absolute_difference_in_changes_between_members_as_percent_of_their_mean_size": 5.4}}}, {"quantity": "the size of ¹⁷O's C_Q at the most changed O within 4 Å at charge −1 (with two electrons trapped on metals), in MHz", "methods_and_checks": ["Plane-wave PAW DFT in VASP 6.6.1, with the potentials In_d, Ga_d_GW, Zn, O and H, at 450 eV, in a periodic amorphous cell of about 72 metal atoms, made self-consistent at the one k-point (¼, ¼, ¼). Each run begins with a rough one in PBEsol, which in a charged cell gives a BRMIX warning, as it starts from neutral atoms. Every run is a single point at a structure that r²SCAN relaxed in our DFT code, in a cell that a learned potential had quenched. A defect's structure is a minimum from a search about one site. It needn't be the lowest there, nor its charge the stable one. The cell has one defect for about 100 O, and a uniform background cancels any charge. Its O are matched to the perfect film's by the least movement, which also names any vacant site, and a distance from the defect is from the nearest of that site and its H. r²SCAN and LAK are meta-GGAs, and HSE06 is a screened hybrid. A quadrupole coupling, as NMR sees it, is C_Q = eQV_zz/h, where V_zz is the largest principal value in size of the electric field gradient at the nucleus, with the atoms at rest and no spin. η is that tensor's asymmetry, from 0 to 1, and near 1 the sign of C_Q means little. Q is 2.85783 for ²H, −25.58 for ¹⁷O, 772 for ¹¹⁵In, 107 for ⁷¹Ga and 122 for ⁶⁷Zn, in mb (Pyykkö, Mol. Phys. 116, 1328, 2018), the last good to 8%. The cores are frozen, so their polarisation is left out. The atoms described are any H, any hydroxyl's O, the nearest metal to any H on metal and, where electrons are trapped, the nearby metal or pair of metals whose spheres gain most s electrons in r²SCAN. Beside an H, those must also match the metals that hold the electrons in our DFT code. If that leaves no O or no metal, the most changed one is added, which is that within 4 Å whose 1s level the defect moves most, up or down. In, Ga and Zn count as bonded to O within 2.65, 2.35 and 2.5 Å, and to H within 2.45, 2.2 and 2.25, and H to O within 1.3. Against PySCF's r²SCAN with all electrons in 11 small molecules, the gradients at In, Ga and Zn were on average 10 to 12% too small with the usual potentials, and 2 to 4% with semicore ones, which free the next s and p shells. With either they were about 4% too small at O, and 3% too large at H. In four cells of amorphous InGaZnO₄, semicore potentials raised In's by 10%, Ga's by 9% and Zn's by 4%. No value here is corrected for that. In five defects' cells with the usual potentials, a cutoff of 600 eV or four k-points moved an element's in r²SCAN by under 1% on average. No larger cell was tried, and no second code has repeated a film. Against seven measured couplings of Zn, Ga and O in crystalline oxides and hydroxides, r²SCAN's median miss was 20%, which misses our bar of 15%, LAK's 20% and HSE06's 18%. r²SCAN's were 20 to 26% too small at three Ga, 43% at the one Zn, and up to 17% too large at three O. With semicore potentials, which we tried afterwards, its median miss was 18%. We found none at In or H, or in a film."], "members": [{"member": "cell 1, site 110, O 107 (InGaZn)", "note": "Its form lies over another that a wider search found at its site. Its form is of a sort that in HSE06 is almost never as stable as charge +1, except in Ga-rich films with no In.", "r²SCAN": 3.57, "LAK": 3.35, "HSE06": 3.72}, {"member": "cell 1, site 111, O 105 (In2Ga)", "note": "Its form leaves a lasting rearrangement of the film. Its form is of a sort that in HSE06 is almost never as stable as charge +1, except in Ga-rich films with no In.", "r²SCAN": 4.81, "LAK": 4.49, "HSE06": 5.0}, {"member": "cell 1, site 145, O 163 (InGaZn)", "note": "Its form is of a sort that in HSE06 is almost never as stable as charge +1, except in Ga-rich films with no In.", "r²SCAN": 3.92, "LAK": 3.69, "HSE06": 4.11}, {"member": "cell 2, site 116, O 80 (InGaZn)", "note": "Its form leaves a lasting rearrangement of the film. Its form is of a sort that in HSE06 is almost never as stable as charge +1, except in Ga-rich films with no In.", "r²SCAN": 3.97, "LAK": 3.71, "HSE06": 4.12}, {"member": "cell 2, site 166, O 109 (InGaZn)", "note": "Its form leaves a lasting rearrangement of the film. Its form lies over another that a wider search found at its site. Its form is of a sort that in HSE06 is almost never as stable as charge +1, except in Ga-rich films with no In.", "r²SCAN": 5.08, "LAK": 4.88, "HSE06": 5.28}, {"member": "cell 2, site 81, O 129 (InGaZn2)", "note": "Its form is shallow in r²SCAN, and may ionise in a larger cell. Its form lies over another that a wider search found at its site. Its form is of a sort that in HSE06 is almost never as stable as charge +1, except in Ga-rich films with no In.", "r²SCAN": 3.61, "LAK": 3.41, "HSE06": 3.77}, {"member": "cell 2, site 81, from a later search, O 123 (In2Zn)", "note": "Its form is shallow in r²SCAN, and may ionise in a larger cell. Its form is of a sort that in HSE06 is almost never as stable as charge +1, except in Ga-rich films with no In.", "r²SCAN": 4.34, "LAK": 3.98, "HSE06": 4.61}, {"member": "cell 3, site 116, O 78 (InZn2)", "note": "Its form lies over another that a wider search found at its site. Its form is of a sort that in HSE06 is almost never as stable as charge +1, except in Ga-rich films with no In.", "r²SCAN": 3.38, "LAK": 3.12, "HSE06": 3.58}, {"member": "cell 3, site 116, from a later search, O 114 (GaZn2)", "note": "Its form is shallow in r²SCAN, and may ionise in a larger cell. Its form lies over another that a wider search found at its site. Its form is of a sort that in HSE06 is almost never as stable as charge +1, except in Ga-rich films with no In.", "r²SCAN": 3.41, "LAK": 3.28, "HSE06": 3.51}, {"member": "cell 3, site 84, O 143 (Ga2Zn2)", "note": "Its form leaves a lasting rearrangement of the film. Its form is of a sort that in HSE06 is almost never as stable as charge +1, except in Ga-rich films with no In.", "r²SCAN": 3.87, "LAK": 3.63, "HSE06": 4.08}, {"member": "cell 3, site 93, O 113 (InGaZn2)", "note": "Its form leaves a lasting rearrangement of the film. Its form is of a sort that in HSE06 is almost never as stable as charge +1, except in Ga-rich films with no In.", "r²SCAN": 2.51, "LAK": 2.48, "HSE06": 2.43}, {"member": "cell 4, site 114, O 98 (Zn4)", "note": "Its form is shallow in r²SCAN, and may ionise in a larger cell. Its form leaves a lasting rearrangement of the film. Its form lies over another that a wider search found at its site. Its form is of a sort that in HSE06 is almost never as stable as charge +1, except in Ga-rich films with no In.", "r²SCAN": 1.77, "LAK": 1.63, "HSE06": 1.8}, {"member": "cell 4, site 130, O 150 (Ga2Zn)", "note": "Its form is of a sort that in HSE06 is almost never as stable as charge +1, except in Ga-rich films with no In.", "r²SCAN": 4.68, "LAK": 4.49, "HSE06": 4.76}, {"member": "cell 4, site 86, O 153 (In3Zn)", "note": "Its form is of a sort that in HSE06 is almost never as stable as charge +1, except in Ga-rich films with no In.", "r²SCAN": 2.02, "LAK": 1.91, "HSE06": 2.17}, {"member": "cell 5, site 152, O 126 (In2Ga)", "note": "Its form is of a sort that in HSE06 is almost never as stable as charge +1, except in Ga-rich films with no In.", "r²SCAN": 5.6, "LAK": 5.25, "HSE06": 5.83}, {"member": "cell 5, site 166, O 120 (Ga3)", "note": "Its form is shallow in r²SCAN, and may ionise in a larger cell. Its form is of a sort that in HSE06 is almost never as stable as charge +1, except in Ga-rich films with no In.", "r²SCAN": 5.74, "LAK": 5.4, "HSE06": 5.94}, {"member": "cell 5, site 99, O 145 (InGa2)", "note": "Its form is of a sort that in HSE06 is almost never as stable as charge +1, except in Ga-rich films with no In.", "r²SCAN": 5.22, "LAK": 4.77, "HSE06": 5.45}, {"member": "cell 6, site 106, O 143 (In2Ga)", "note": "Its form is of a sort that in HSE06 is almost never as stable as charge +1, except in Ga-rich films with no In.", "r²SCAN": 4.09, "LAK": 3.59, "HSE06": 4.4}, {"member": "cell 6, site 156, O 113 (In2Zn2)", "note": "Its form is shallow in r²SCAN, and may ionise in a larger cell. Its form lies over another that a wider search found at its site. Its form is of a sort that in HSE06 is almost never as stable as charge +1, except in Ga-rich films with no In.", "r²SCAN": 2.83, "LAK": 2.57, "HSE06": 3.0}, {"member": "cell 6, site 156, from a later search, O 94 (GaZn2)", "note": "Its form is shallow in r²SCAN, and may ionise in a larger cell. Its form is of a sort that in HSE06 is almost never as stable as charge +1, except in Ga-rich films with no In.", "r²SCAN": 4.52, "LAK": 4.24, "HSE06": 4.66}, {"member": "cell 6, site 164, O 113 (InZn3)", "note": "Its form is shallow in r²SCAN, and may ionise in a larger cell. Its form is of a sort that in HSE06 is almost never as stable as charge +1, except in Ga-rich films with no In.", "r²SCAN": 1.78, "LAK": 1.66, "HSE06": 1.9}, {"member": "cell 7, site 136, O 156 (Ga2Zn)", "note": "Its form leaves a lasting rearrangement of the film. Its form is of a sort that in HSE06 is almost never as stable as charge +1, except in Ga-rich films with no In.", "r²SCAN": 6.05, "LAK": 5.7, "HSE06": 6.2}, {"member": "cell 7, site 147, O 118 (InGaZn2)", "note": "Its form is shallow in r²SCAN, and may ionise in a larger cell. Its form leaves a lasting rearrangement of the film. Its form lies over another that a wider search found at its site. Its form is of a sort that in HSE06 is almost never as stable as charge +1, except in Ga-rich films with no In. Its form relaxes to another structure in HSE06.", "r²SCAN": 1.73, "LAK": 1.63, "HSE06": 1.8}, {"member": "cell 7, site 147, from a later search, O 124 (In3)", "note": "Its form is of a sort that in HSE06 is almost never as stable as charge +1, except in Ga-rich films with no In.", "r²SCAN": 5.53, "LAK": 5.17, "HSE06": 5.76}, {"member": "cell 7, site 152, O 92 (InGaZn)", "note": "Its form is shallow in r²SCAN, and may ionise in a larger cell. Its form is of a sort that in HSE06 is almost never as stable as charge +1, except in Ga-rich films with no In.", "r²SCAN": 5.98, "LAK": 5.55, "HSE06": 6.22}, {"member": "cell 8, site 127, O 157 (InGa2)", "note": "Its form leaves a lasting rearrangement of the film. Its form lies over another that a wider search found at its site. Its form is of a sort that in HSE06 is almost never as stable as charge +1, except in Ga-rich films with no In.", "r²SCAN": 5.73, "LAK": 5.32, "HSE06": 5.93}, {"member": "cell 8, site 85, O 130 (In2Zn2)", "note": "Its form is shallow in r²SCAN, and may ionise in a larger cell. Its form lies over another that a wider search found at its site. Its form is of a sort that in HSE06 is almost never as stable as charge +1, except in Ga-rich films with no In.", "r²SCAN": 2.93, "LAK": 2.75, "HSE06": 3.31}, {"member": "cell 8, site 85, from a later search, O 152 (In2Zn2)", "note": "Its form lies over another that a wider search found at its site. Its form is of a sort that in HSE06 is almost never as stable as charge +1, except in Ga-rich films with no In. Its form relaxes to another structure in HSE06.", "r²SCAN": 1.89, "LAK": 1.73, "HSE06": 1.97}, {"member": "cell 8, site 88, O 104 (InGaZn)", "note": "Its form leaves a lasting rearrangement of the film. Its form is of a sort that in HSE06 is almost never as stable as charge +1, except in Ga-rich films with no In.", "r²SCAN": 5.87, "LAK": 5.39, "HSE06": 6.1}], "agreement": {"margin": 0.02, "all methods": {"on_each_member's_sign": {"agree": 29, "disagree": 0}, "on_each_pair's_order": {"agree": 394, "disagree": 5, "too_close_to_tell": 7}}, "LAK against r²SCAN": {"on_each_member's_sign": {"agree": 29, "disagree": 0}, "on_each_pair's_order": {"agree": 396, "disagree": 4, "too_close_to_tell": 6}, "mean_difference": -0.264, "mean_absolute_difference_as_percent_of_the_mean_size": 6.6, "mean_absolute_difference_in_changes_between_members_as_percent_of_their_mean_size": 8.7}, "HSE06 against r²SCAN": {"on_each_member's_sign": {"agree": 29, "disagree": 0}, "on_each_pair's_order": {"agree": 400, "disagree": 1, "too_close_to_tell": 5}, "mean_difference": 0.172, "mean_absolute_difference_as_percent_of_the_mean_size": 4.4, "mean_absolute_difference_in_changes_between_members_as_percent_of_their_mean_size": 5.8}}}, {"quantity": "the size of ¹⁷O's C_Q at the most changed O within 4 Å at charge +1, in MHz", "methods_and_checks": ["Plane-wave PAW DFT in VASP 6.6.1, with the potentials In_d, Ga_d_GW, Zn, O and H, at 450 eV, in a periodic amorphous cell of about 72 metal atoms, made self-consistent at the one k-point (¼, ¼, ¼). Each run begins with a rough one in PBEsol, which in a charged cell gives a BRMIX warning, as it starts from neutral atoms. Every run is a single point at a structure that r²SCAN relaxed in our DFT code, in a cell that a learned potential had quenched. A defect's structure is a minimum from a search about one site. It needn't be the lowest there, nor its charge the stable one. The cell has one defect for about 100 O, and a uniform background cancels any charge. Its O are matched to the perfect film's by the least movement, which also names any vacant site, and a distance from the defect is from the nearest of that site and its H. r²SCAN and LAK are meta-GGAs, and HSE06 is a screened hybrid. A quadrupole coupling, as NMR sees it, is C_Q = eQV_zz/h, where V_zz is the largest principal value in size of the electric field gradient at the nucleus, with the atoms at rest and no spin. η is that tensor's asymmetry, from 0 to 1, and near 1 the sign of C_Q means little. Q is 2.85783 for ²H, −25.58 for ¹⁷O, 772 for ¹¹⁵In, 107 for ⁷¹Ga and 122 for ⁶⁷Zn, in mb (Pyykkö, Mol. Phys. 116, 1328, 2018), the last good to 8%. The cores are frozen, so their polarisation is left out. The atoms described are any H, any hydroxyl's O, the nearest metal to any H on metal and, where electrons are trapped, the nearby metal or pair of metals whose spheres gain most s electrons in r²SCAN. Beside an H, those must also match the metals that hold the electrons in our DFT code. If that leaves no O or no metal, the most changed one is added, which is that within 4 Å whose 1s level the defect moves most, up or down. In, Ga and Zn count as bonded to O within 2.65, 2.35 and 2.5 Å, and to H within 2.45, 2.2 and 2.25, and H to O within 1.3. Against PySCF's r²SCAN with all electrons in 11 small molecules, the gradients at In, Ga and Zn were on average 10 to 12% too small with the usual potentials, and 2 to 4% with semicore ones, which free the next s and p shells. With either they were about 4% too small at O, and 3% too large at H. In four cells of amorphous InGaZnO₄, semicore potentials raised In's by 10%, Ga's by 9% and Zn's by 4%. No value here is corrected for that. In five defects' cells with the usual potentials, a cutoff of 600 eV or four k-points moved an element's in r²SCAN by under 1% on average. No larger cell was tried, and no second code has repeated a film. Against seven measured couplings of Zn, Ga and O in crystalline oxides and hydroxides, r²SCAN's median miss was 20%, which misses our bar of 15%, LAK's 20% and HSE06's 18%. r²SCAN's were 20 to 26% too small at three Ga, 43% at the one Zn, and up to 17% too large at three O. With semicore potentials, which we tried afterwards, its median miss was 18%. We found none at In or H, or in a film."], "members": [{"member": "cell 1, site 110, O 112 (InGaZn)", "r²SCAN": 3.67, "LAK": 3.54, "HSE06": 3.8}, {"member": "cell 1, site 111, O 122 (InGaZn)", "r²SCAN": 5.46, "LAK": 5.01, "HSE06": 5.71}, {"member": "cell 1, site 145, O 80 (In2Zn)", "r²SCAN": 6.6, "LAK": 6.29, "HSE06": 6.76}, {"member": "cell 2, site 116, O 88 (InGaZn)", "note": "Its form leaves a lasting rearrangement of the film.", "r²SCAN": 5.19, "LAK": 4.82, "HSE06": 5.35}, {"member": "cell 2, site 166, O 143 (In3Zn)", "note": "Its form leaves a lasting rearrangement of the film.", "r²SCAN": 3.36, "LAK": 2.99, "HSE06": 3.62}, {"member": "cell 2, site 81, O 109 (In2Ga)", "r²SCAN": 4.22, "LAK": 3.95, "HSE06": 4.42}, {"member": "cell 3, site 116, O 104 (InGaZn2)", "note": "Its form leaves a lasting rearrangement of the film.", "r²SCAN": 2.74, "LAK": 2.64, "HSE06": 2.82}, {"member": "cell 3, site 84, O 139 (In3Ga)", "r²SCAN": 1.05, "LAK": 1.06, "HSE06": 1.03}, {"member": "cell 3, site 93, O 141 (In3Zn)", "r²SCAN": 1.9, "LAK": 1.78, "HSE06": 1.99}, {"member": "cell 4, site 114, O 156 (Ga2)", "r²SCAN": 5.11, "LAK": 4.78, "HSE06": 5.28}, {"member": "cell 4, site 130, O 117 (In2Zn2)", "r²SCAN": 1.9, "LAK": 1.78, "HSE06": 2.04}, {"member": "cell 4, site 86, O 153 (In3Zn)", "note": "Its form leaves a lasting rearrangement of the film.", "r²SCAN": 3.48, "LAK": 3.28, "HSE06": 3.69}, {"member": "cell 5, site 152, O 119 (In2GaZn)", "note": "Its form leaves a lasting rearrangement of the film. Its form lies over another that a wider search found at its site.", "r²SCAN": 3.32, "LAK": 3.17, "HSE06": 3.44}, {"member": "cell 5, site 166, O 112 (GaZn2)", "r²SCAN": 3.52, "LAK": 3.2, "HSE06": 3.75}, {"member": "cell 5, site 99, O 147 (InGa2)", "r²SCAN": 4.69, "LAK": 4.18, "HSE06": 4.95}, {"member": "cell 6, site 106, O 152 (In3Zn)", "r²SCAN": 4.06, "LAK": 3.76, "HSE06": 4.24}, {"member": "cell 6, site 156, O 89 (InGaZn)", "note": "Its form lies over another that a wider search found at its site.", "r²SCAN": 5.68, "LAK": 5.25, "HSE06": 5.92}, {"member": "cell 6, site 164, O 166 (InGa2Zn)", "r²SCAN": 3.35, "LAK": 3.21, "HSE06": 3.43}, {"member": "cell 7, site 136, O 156 (Ga2Zn)", "note": "Its form leaves a lasting rearrangement of the film.", "r²SCAN": 5.31, "LAK": 5.02, "HSE06": 5.47}, {"member": "cell 7, site 147, O 114 (InGa2)", "r²SCAN": 4.79, "LAK": 4.48, "HSE06": 4.95}, {"member": "cell 7, site 152, O 91 (In2GaZn)", "note": "Its form relaxes to another structure in HSE06.", "r²SCAN": 3.63, "LAK": 3.36, "HSE06": 3.76}, {"member": "cell 8, site 127, O 91 (InGaZn)", "r²SCAN": 4.36, "LAK": 4.05, "HSE06": 4.57}, {"member": "cell 8, site 85, O 130 (InGaZn2)", "r²SCAN": 2.24, "LAK": 2.15, "HSE06": 2.31}, {"member": "cell 8, site 88, O 104 (InGa2Zn)", "r²SCAN": 3.09, "LAK": 2.97, "HSE06": 3.21}], "agreement": {"margin": 0.02, "all methods": {"on_each_member's_sign": {"agree": 24, "disagree": 0}, "on_each_pair's_order": {"agree": 266, "disagree": 3, "too_close_to_tell": 7}}, "LAK against r²SCAN": {"on_each_member's_sign": {"agree": 24, "disagree": 0}, "on_each_pair's_order": {"agree": 269, "disagree": 2, "too_close_to_tell": 5}, "mean_difference": -0.25, "mean_absolute_difference_as_percent_of_the_mean_size": 6.5, "mean_absolute_difference_in_changes_between_members_as_percent_of_their_mean_size": 9.7}, "HSE06 against r²SCAN": {"on_each_member's_sign": {"agree": 24, "disagree": 0}, "on_each_pair's_order": {"agree": 271, "disagree": 0, "too_close_to_tell": 5}, "mean_difference": 0.158, "mean_absolute_difference_as_percent_of_the_mean_size": 4.1, "mean_absolute_difference_in_changes_between_members_as_percent_of_their_mean_size": 5.1}}}, {"quantity": "the size of ⁶⁷Zn's C_Q at a metal with a share of the trapped electrons at charge −1 (with two electrons trapped on metals), in MHz", "methods_and_checks": ["Plane-wave PAW DFT in VASP 6.6.1, with the potentials In_d, Ga_d_GW, Zn, O and H, at 450 eV, in a periodic amorphous cell of about 72 metal atoms, made self-consistent at the one k-point (¼, ¼, ¼). Each run begins with a rough one in PBEsol, which in a charged cell gives a BRMIX warning, as it starts from neutral atoms. Every run is a single point at a structure that r²SCAN relaxed in our DFT code, in a cell that a learned potential had quenched. A defect's structure is a minimum from a search about one site. It needn't be the lowest there, nor its charge the stable one. The cell has one defect for about 100 O, and a uniform background cancels any charge. Its O are matched to the perfect film's by the least movement, which also names any vacant site, and a distance from the defect is from the nearest of that site and its H. r²SCAN and LAK are meta-GGAs, and HSE06 is a screened hybrid. A quadrupole coupling, as NMR sees it, is C_Q = eQV_zz/h, where V_zz is the largest principal value in size of the electric field gradient at the nucleus, with the atoms at rest and no spin. η is that tensor's asymmetry, from 0 to 1, and near 1 the sign of C_Q means little. Q is 2.85783 for ²H, −25.58 for ¹⁷O, 772 for ¹¹⁵In, 107 for ⁷¹Ga and 122 for ⁶⁷Zn, in mb (Pyykkö, Mol. Phys. 116, 1328, 2018), the last good to 8%. The cores are frozen, so their polarisation is left out. The atoms described are any H, any hydroxyl's O, the nearest metal to any H on metal and, where electrons are trapped, the nearby metal or pair of metals whose spheres gain most s electrons in r²SCAN. Beside an H, those must also match the metals that hold the electrons in our DFT code. If that leaves no O or no metal, the most changed one is added, which is that within 4 Å whose 1s level the defect moves most, up or down. In, Ga and Zn count as bonded to O within 2.65, 2.35 and 2.5 Å, and to H within 2.45, 2.2 and 2.25, and H to O within 1.3. Against PySCF's r²SCAN with all electrons in 11 small molecules, the gradients at In, Ga and Zn were on average 10 to 12% too small with the usual potentials, and 2 to 4% with semicore ones, which free the next s and p shells. With either they were about 4% too small at O, and 3% too large at H. In four cells of amorphous InGaZnO₄, semicore potentials raised In's by 10%, Ga's by 9% and Zn's by 4%. No value here is corrected for that. In five defects' cells with the usual potentials, a cutoff of 600 eV or four k-points moved an element's in r²SCAN by under 1% on average. No larger cell was tried, and no second code has repeated a film. Against seven measured couplings of Zn, Ga and O in crystalline oxides and hydroxides, r²SCAN's median miss was 20%, which misses our bar of 15%, LAK's 20% and HSE06's 18%. r²SCAN's were 20 to 26% too small at three Ga, 43% at the one Zn, and up to 17% too large at three O. With semicore potentials, which we tried afterwards, its median miss was 18%. We found none at In or H, or in a film."], "members": [{"member": "cell 1, site 110, Zn 70 (2 O)", "note": "Its form lies over another that a wider search found at its site. Its form is of a sort that in HSE06 is almost never as stable as charge +1, except in Ga-rich films with no In.", "r²SCAN": 44.6, "LAK": 45.7, "HSE06": 45.6}, {"member": "cell 1, site 111, Zn 66 (3 O)", "note": "Its form leaves a lasting rearrangement of the film. Its form is of a sort that in HSE06 is almost never as stable as charge +1, except in Ga-rich films with no In.", "r²SCAN": 29.8, "LAK": 30.6, "HSE06": 31.1}, {"member": "cell 3, site 116, Zn 60 (1 O and 1 H)", "note": "Its form lies over another that a wider search found at its site. Its form is of a sort that in HSE06 is almost never as stable as charge +1, except in Ga-rich films with no In.", "r²SCAN": 50.0, "LAK": 50.6, "HSE06": 51.2}, {"member": "cell 3, site 116, from a later search, Zn 54 (2 O and 1 H)", "note": "Its form is shallow in r²SCAN, and may ionise in a larger cell. Its form lies over another that a wider search found at its site. Its form is of a sort that in HSE06 is almost never as stable as charge +1, except in Ga-rich films with no In.", "r²SCAN": 18.4, "LAK": 18.9, "HSE06": 19.4}, {"member": "cell 3, site 84, Zn 58 (3 O)", "note": "Its form leaves a lasting rearrangement of the film. Its form is of a sort that in HSE06 is almost never as stable as charge +1, except in Ga-rich films with no In.", "r²SCAN": 30.6, "LAK": 31.2, "HSE06": 31.8}, {"member": "cell 3, site 93, Zn 62 (1 O and 1 H)", "note": "Its form leaves a lasting rearrangement of the film. Its form is of a sort that in HSE06 is almost never as stable as charge +1, except in Ga-rich films with no In.", "r²SCAN": 40.8, "LAK": 41.9, "HSE06": 41.9}, {"member": "cell 4, site 114, Zn 66 (3 O)", "note": "Its form is shallow in r²SCAN, and may ionise in a larger cell. Its form leaves a lasting rearrangement of the film. Its form lies over another that a wider search found at its site. Its form is of a sort that in HSE06 is almost never as stable as charge +1, except in Ga-rich films with no In.", "r²SCAN": 22.9, "LAK": 22.9, "HSE06": 23.0}, {"member": "cell 5, site 166, Zn 52 (3 O)", "note": "Its form is shallow in r²SCAN, and may ionise in a larger cell. Its form is of a sort that in HSE06 is almost never as stable as charge +1, except in Ga-rich films with no In.", "r²SCAN": 30.8, "LAK": 31.6, "HSE06": 32.0}, {"member": "cell 6, site 156, Zn 61 (3 O)", "note": "Its form is shallow in r²SCAN, and may ionise in a larger cell. Its form lies over another that a wider search found at its site. Its form is of a sort that in HSE06 is almost never as stable as charge +1, except in Ga-rich films with no In.", "r²SCAN": 17.5, "LAK": 18.2, "HSE06": 18.3}, {"member": "cell 7, site 147, Zn 68 (2 O and 1 H)", "note": "Its form is shallow in r²SCAN, and may ionise in a larger cell. Its form leaves a lasting rearrangement of the film. Its form lies over another that a wider search found at its site. Its form is of a sort that in HSE06 is almost never as stable as charge +1, except in Ga-rich films with no In. Its form relaxes to another structure in HSE06.", "r²SCAN": 27.2, "LAK": 28.0, "HSE06": 28.0}, {"member": "cell 7, site 147, from a later search, Zn 68 (3 O)", "note": "Its form is of a sort that in HSE06 is almost never as stable as charge +1, except in Ga-rich films with no In.", "r²SCAN": 36.8, "LAK": 37.5, "HSE06": 38.6}, {"member": "cell 8, site 85, Zn 57 (3 O)", "note": "Its form is shallow in r²SCAN, and may ionise in a larger cell. Its form lies over another that a wider search found at its site. Its form is of a sort that in HSE06 is almost never as stable as charge +1, except in Ga-rich films with no In.", "r²SCAN": 37.8, "LAK": 38.6, "HSE06": 38.9}], "agreement": {"margin": 0.2, "all methods": {"on_each_member's_sign": {"agree": 12, "disagree": 0}, "on_each_pair's_order": {"agree": 65, "disagree": 0, "too_close_to_tell": 1}}, "LAK against r²SCAN": {"on_each_member's_sign": {"agree": 12, "disagree": 0}, "on_each_pair's_order": {"agree": 65, "disagree": 0, "too_close_to_tell": 1}, "mean_difference": 0.708, "mean_absolute_difference_as_percent_of_the_mean_size": 2.2, "mean_absolute_difference_in_changes_between_members_as_percent_of_their_mean_size": 2.6}, "HSE06 against r²SCAN": {"on_each_member's_sign": {"agree": 12, "disagree": 0}, "on_each_pair's_order": {"agree": 65, "disagree": 0, "too_close_to_tell": 1}, "mean_difference": 1.05, "mean_absolute_difference_as_percent_of_the_mean_size": 3.3, "mean_absolute_difference_in_changes_between_members_as_percent_of_their_mean_size": 3.5}}}, {"quantity": "the size of ⁶⁷Zn's C_Q at the nearest metal to an H on metal at charge −1 (with two electrons trapped on metals), in MHz", "methods_and_checks": ["Plane-wave PAW DFT in VASP 6.6.1, with the potentials In_d, Ga_d_GW, Zn, O and H, at 450 eV, in a periodic amorphous cell of about 72 metal atoms, made self-consistent at the one k-point (¼, ¼, ¼). Each run begins with a rough one in PBEsol, which in a charged cell gives a BRMIX warning, as it starts from neutral atoms. Every run is a single point at a structure that r²SCAN relaxed in our DFT code, in a cell that a learned potential had quenched. A defect's structure is a minimum from a search about one site. It needn't be the lowest there, nor its charge the stable one. The cell has one defect for about 100 O, and a uniform background cancels any charge. Its O are matched to the perfect film's by the least movement, which also names any vacant site, and a distance from the defect is from the nearest of that site and its H. r²SCAN and LAK are meta-GGAs, and HSE06 is a screened hybrid. A quadrupole coupling, as NMR sees it, is C_Q = eQV_zz/h, where V_zz is the largest principal value in size of the electric field gradient at the nucleus, with the atoms at rest and no spin. η is that tensor's asymmetry, from 0 to 1, and near 1 the sign of C_Q means little. Q is 2.85783 for ²H, −25.58 for ¹⁷O, 772 for ¹¹⁵In, 107 for ⁷¹Ga and 122 for ⁶⁷Zn, in mb (Pyykkö, Mol. Phys. 116, 1328, 2018), the last good to 8%. The cores are frozen, so their polarisation is left out. The atoms described are any H, any hydroxyl's O, the nearest metal to any H on metal and, where electrons are trapped, the nearby metal or pair of metals whose spheres gain most s electrons in r²SCAN. Beside an H, those must also match the metals that hold the electrons in our DFT code. If that leaves no O or no metal, the most changed one is added, which is that within 4 Å whose 1s level the defect moves most, up or down. In, Ga and Zn count as bonded to O within 2.65, 2.35 and 2.5 Å, and to H within 2.45, 2.2 and 2.25, and H to O within 1.3. Against PySCF's r²SCAN with all electrons in 11 small molecules, the gradients at In, Ga and Zn were on average 10 to 12% too small with the usual potentials, and 2 to 4% with semicore ones, which free the next s and p shells. With either they were about 4% too small at O, and 3% too large at H. In four cells of amorphous InGaZnO₄, semicore potentials raised In's by 10%, Ga's by 9% and Zn's by 4%. No value here is corrected for that. In five defects' cells with the usual potentials, a cutoff of 600 eV or four k-points moved an element's in r²SCAN by under 1% on average. No larger cell was tried, and no second code has repeated a film. Against seven measured couplings of Zn, Ga and O in crystalline oxides and hydroxides, r²SCAN's median miss was 20%, which misses our bar of 15%, LAK's 20% and HSE06's 18%. r²SCAN's were 20 to 26% too small at three Ga, 43% at the one Zn, and up to 17% too large at three O. With semicore potentials, which we tried afterwards, its median miss was 18%. We found none at In or H, or in a film."], "members": [{"member": "cell 2, site 116, Zn 64 (2 O and 1 H)", "note": "Its form leaves a lasting rearrangement of the film. Its form is of a sort that in HSE06 is almost never as stable as charge +1, except in Ga-rich films with no In.", "r²SCAN": 37.3, "LAK": 37.9, "HSE06": 37.8}, {"member": "cell 2, site 81, from a later search, Zn 62 (3 O and 1 H)", "note": "Its form is shallow in r²SCAN, and may ionise in a larger cell. Its form is of a sort that in HSE06 is almost never as stable as charge +1, except in Ga-rich films with no In.", "r²SCAN": 27.9, "LAK": 27.8, "HSE06": 29.3}, {"member": "cell 3, site 116, from a later search, Zn 60 (2 O and 1 H)", "note": "Its form is shallow in r²SCAN, and may ionise in a larger cell. Its form lies over another that a wider search found at its site. Its form is of a sort that in HSE06 is almost never as stable as charge +1, except in Ga-rich films with no In.", "r²SCAN": 46.4, "LAK": 46.8, "HSE06": 47.2}, {"member": "cell 3, site 93, Zn 50 (3 O and 1 H)", "note": "Its form leaves a lasting rearrangement of the film. Its form is of a sort that in HSE06 is almost never as stable as charge +1, except in Ga-rich films with no In.", "r²SCAN": 22.6, "LAK": 23.2, "HSE06": 23.4}, {"member": "cell 5, site 166, Zn 57 (3 O and 1 H)", "note": "Its form is shallow in r²SCAN, and may ionise in a larger cell. Its form is of a sort that in HSE06 is almost never as stable as charge +1, except in Ga-rich films with no In.", "r²SCAN": 23.1, "LAK": 23.5, "HSE06": 23.8}, {"member": "cell 6, site 156, from a later search, Zn 61 (3 O and 1 H)", "note": "Its form is shallow in r²SCAN, and may ionise in a larger cell. Its form is of a sort that in HSE06 is almost never as stable as charge +1, except in Ga-rich films with no In.", "r²SCAN": 21.6, "LAK": 21.9, "HSE06": 22.7}, {"member": "cell 7, site 136, Zn 57 (3 O and 1 H)", "note": "Its form leaves a lasting rearrangement of the film. Its form is of a sort that in HSE06 is almost never as stable as charge +1, except in Ga-rich films with no In.", "r²SCAN": 14.2, "LAK": 14.6, "HSE06": 14.8}, {"member": "cell 7, site 152, Zn 50 (3 O and 1 H)", "note": "Its form is shallow in r²SCAN, and may ionise in a larger cell. Its form is of a sort that in HSE06 is almost never as stable as charge +1, except in Ga-rich films with no In.", "r²SCAN": 13.9, "LAK": 14.0, "HSE06": 14.4}], "agreement": {"margin": 0.2, "all methods": {"on_each_member's_sign": {"agree": 8, "disagree": 0}, "on_each_pair's_order": {"agree": 28, "disagree": 0}}, "LAK against r²SCAN": {"on_each_member's_sign": {"agree": 8, "disagree": 0}, "on_each_pair's_order": {"agree": 28, "disagree": 0}, "mean_difference": 0.337, "mean_absolute_difference_as_percent_of_the_mean_size": 1.4, "mean_absolute_difference_in_changes_between_members_as_percent_of_their_mean_size": 2.1}, "HSE06 against r²SCAN": {"on_each_member's_sign": {"agree": 8, "disagree": 0}, "on_each_pair's_order": {"agree": 28, "disagree": 0}, "mean_difference": 0.8, "mean_absolute_difference_as_percent_of_the_mean_size": 3.1, "mean_absolute_difference_in_changes_between_members_as_percent_of_their_mean_size": 2.8}}}, {"quantity": "the size of ¹¹⁵In's C_Q at the nearest metal to an H on metal at charge +1, in MHz", "methods_and_checks": ["Plane-wave PAW DFT in VASP 6.6.1, with the potentials In_d, Ga_d_GW, Zn, O and H, at 450 eV, in a periodic amorphous cell of about 72 metal atoms, made self-consistent at the one k-point (¼, ¼, ¼). Each run begins with a rough one in PBEsol, which in a charged cell gives a BRMIX warning, as it starts from neutral atoms. Every run is a single point at a structure that r²SCAN relaxed in our DFT code, in a cell that a learned potential had quenched. A defect's structure is a minimum from a search about one site. It needn't be the lowest there, nor its charge the stable one. The cell has one defect for about 100 O, and a uniform background cancels any charge. Its O are matched to the perfect film's by the least movement, which also names any vacant site, and a distance from the defect is from the nearest of that site and its H. r²SCAN and LAK are meta-GGAs, and HSE06 is a screened hybrid. A quadrupole coupling, as NMR sees it, is C_Q = eQV_zz/h, where V_zz is the largest principal value in size of the electric field gradient at the nucleus, with the atoms at rest and no spin. η is that tensor's asymmetry, from 0 to 1, and near 1 the sign of C_Q means little. Q is 2.85783 for ²H, −25.58 for ¹⁷O, 772 for ¹¹⁵In, 107 for ⁷¹Ga and 122 for ⁶⁷Zn, in mb (Pyykkö, Mol. Phys. 116, 1328, 2018), the last good to 8%. The cores are frozen, so their polarisation is left out. The atoms described are any H, any hydroxyl's O, the nearest metal to any H on metal and, where electrons are trapped, the nearby metal or pair of metals whose spheres gain most s electrons in r²SCAN. Beside an H, those must also match the metals that hold the electrons in our DFT code. If that leaves no O or no metal, the most changed one is added, which is that within 4 Å whose 1s level the defect moves most, up or down. In, Ga and Zn count as bonded to O within 2.65, 2.35 and 2.5 Å, and to H within 2.45, 2.2 and 2.25, and H to O within 1.3. Against PySCF's r²SCAN with all electrons in 11 small molecules, the gradients at In, Ga and Zn were on average 10 to 12% too small with the usual potentials, and 2 to 4% with semicore ones, which free the next s and p shells. With either they were about 4% too small at O, and 3% too large at H. In four cells of amorphous InGaZnO₄, semicore potentials raised In's by 10%, Ga's by 9% and Zn's by 4%. No value here is corrected for that. In five defects' cells with the usual potentials, a cutoff of 600 eV or four k-points moved an element's in r²SCAN by under 1% on average. No larger cell was tried, and no second code has repeated a film. Against seven measured couplings of Zn, Ga and O in crystalline oxides and hydroxides, r²SCAN's median miss was 20%, which misses our bar of 15%, LAK's 20% and HSE06's 18%. r²SCAN's were 20 to 26% too small at three Ga, 43% at the one Zn, and up to 17% too large at three O. With semicore potentials, which we tried afterwards, its median miss was 18%. We found none at In or H, or in a film."], "members": [{"member": "cell 2, site 81, In 6 (4 O and 1 H)", "r²SCAN": 194.0, "LAK": 191.0, "HSE06": 207.0}, {"member": "cell 5, site 152, In 7 (4 O and 1 H)", "note": "Its form leaves a lasting rearrangement of the film. Its form lies over another that a wider search found at its site.", "r²SCAN": 181.0, "LAK": 178.0, "HSE06": 191.0}, {"member": "cell 6, site 106, In 2 (4 O and 1 H)", "r²SCAN": 292.0, "LAK": 284.0, "HSE06": 304.0}, {"member": "cell 7, site 152, In 12 (4 O and 1 H)", "note": "Its form relaxes to another structure in HSE06.", "r²SCAN": 315.0, "LAK": 314.0, "HSE06": 329.0}, {"member": "cell 8, site 127, In 19 (4 O and 1 H)", "r²SCAN": 239.0, "LAK": 235.0, "HSE06": 256.0}, {"member": "cell 8, site 85, In 21 (5 O and 1 H)", "r²SCAN": 239.0, "LAK": 237.0, "HSE06": 249.0}], "agreement": {"margin": 2.0, "all methods": {"on_each_member's_sign": {"agree": 6, "disagree": 0}, "on_each_pair's_order": {"agree": 14, "disagree": 0, "too_close_to_tell": 1}}, "LAK against r²SCAN": {"on_each_member's_sign": {"agree": 6, "disagree": 0}, "on_each_pair's_order": {"agree": 14, "disagree": 0, "too_close_to_tell": 1}, "mean_difference": -3.5, "mean_absolute_difference_as_percent_of_the_mean_size": 1.4, "mean_absolute_difference_in_changes_between_members_as_percent_of_their_mean_size": 4.3}, "HSE06 against r²SCAN": {"on_each_member's_sign": {"agree": 6, "disagree": 0}, "on_each_pair's_order": {"agree": 14, "disagree": 0, "too_close_to_tell": 1}, "mean_difference": 12.7, "mean_absolute_difference_as_percent_of_the_mean_size": 5.2, "mean_absolute_difference_in_changes_between_members_as_percent_of_their_mean_size": 5.0}}}, {"quantity": "the size of ⁷¹Ga's C_Q at a metal with a share of the trapped electrons at charge −1 (with two electrons trapped on metals), in MHz", "methods_and_checks": ["Plane-wave PAW DFT in VASP 6.6.1, with the potentials In_d, Ga_d_GW, Zn, O and H, at 450 eV, in a periodic amorphous cell of about 72 metal atoms, made self-consistent at the one k-point (¼, ¼, ¼). Each run begins with a rough one in PBEsol, which in a charged cell gives a BRMIX warning, as it starts from neutral atoms. Every run is a single point at a structure that r²SCAN relaxed in our DFT code, in a cell that a learned potential had quenched. A defect's structure is a minimum from a search about one site. It needn't be the lowest there, nor its charge the stable one. The cell has one defect for about 100 O, and a uniform background cancels any charge. Its O are matched to the perfect film's by the least movement, which also names any vacant site, and a distance from the defect is from the nearest of that site and its H. r²SCAN and LAK are meta-GGAs, and HSE06 is a screened hybrid. A quadrupole coupling, as NMR sees it, is C_Q = eQV_zz/h, where V_zz is the largest principal value in size of the electric field gradient at the nucleus, with the atoms at rest and no spin. η is that tensor's asymmetry, from 0 to 1, and near 1 the sign of C_Q means little. Q is 2.85783 for ²H, −25.58 for ¹⁷O, 772 for ¹¹⁵In, 107 for ⁷¹Ga and 122 for ⁶⁷Zn, in mb (Pyykkö, Mol. Phys. 116, 1328, 2018), the last good to 8%. The cores are frozen, so their polarisation is left out. The atoms described are any H, any hydroxyl's O, the nearest metal to any H on metal and, where electrons are trapped, the nearby metal or pair of metals whose spheres gain most s electrons in r²SCAN. Beside an H, those must also match the metals that hold the electrons in our DFT code. If that leaves no O or no metal, the most changed one is added, which is that within 4 Å whose 1s level the defect moves most, up or down. In, Ga and Zn count as bonded to O within 2.65, 2.35 and 2.5 Å, and to H within 2.45, 2.2 and 2.25, and H to O within 1.3. Against PySCF's r²SCAN with all electrons in 11 small molecules, the gradients at In, Ga and Zn were on average 10 to 12% too small with the usual potentials, and 2 to 4% with semicore ones, which free the next s and p shells. With either they were about 4% too small at O, and 3% too large at H. In four cells of amorphous InGaZnO₄, semicore potentials raised In's by 10%, Ga's by 9% and Zn's by 4%. No value here is corrected for that. In five defects' cells with the usual potentials, a cutoff of 600 eV or four k-points moved an element's in r²SCAN by under 1% on average. No larger cell was tried, and no second code has repeated a film. Against seven measured couplings of Zn, Ga and O in crystalline oxides and hydroxides, r²SCAN's median miss was 20%, which misses our bar of 15%, LAK's 20% and HSE06's 18%. r²SCAN's were 20 to 26% too small at three Ga, 43% at the one Zn, and up to 17% too large at three O. With semicore potentials, which we tried afterwards, its median miss was 18%. We found none at In or H, or in a film."], "members": [{"member": "cell 3, site 116, from a later search, Ga 45 (3 O)", "note": "Its form is shallow in r²SCAN, and may ionise in a larger cell. Its form lies over another that a wider search found at its site. Its form is of a sort that in HSE06 is almost never as stable as charge +1, except in Ga-rich films with no In.", "r²SCAN": 19.3, "LAK": 20.7, "HSE06": 21.3}, {"member": "cell 7, site 147, from a later search, Ga 24 (3 O)", "note": "Its form is of a sort that in HSE06 is almost never as stable as charge +1, except in Ga-rich films with no In.", "r²SCAN": 29.7, "LAK": 30.8, "HSE06": 31.1}, {"member": "cell 8, site 85, Ga 37 (3 O)", "note": "Its form is shallow in r²SCAN, and may ionise in a larger cell. Its form lies over another that a wider search found at its site. Its form is of a sort that in HSE06 is almost never as stable as charge +1, except in Ga-rich films with no In.", "r²SCAN": 25.4, "LAK": 26.6, "HSE06": 27.3}, {"member": "cell 8, site 88, Ga 38 (3 O)", "note": "Its form leaves a lasting rearrangement of the film. Its form is of a sort that in HSE06 is almost never as stable as charge +1, except in Ga-rich films with no In.", "r²SCAN": 17.4, "LAK": 17.6, "HSE06": 18.2}, {"member": "cell 8, site 88, Ga 44 (3 O)", "note": "Its form leaves a lasting rearrangement of the film. Its form is of a sort that in HSE06 is almost never as stable as charge +1, except in Ga-rich films with no In.", "r²SCAN": 23.4, "LAK": 24.8, "HSE06": 24.8}], "agreement": {"margin": 0.2, "all methods": {"on_each_member's_sign": {"agree": 5, "disagree": 0}, "on_each_pair's_order": {"agree": 10, "disagree": 0}}, "LAK against r²SCAN": {"on_each_member's_sign": {"agree": 5, "disagree": 0}, "on_each_pair's_order": {"agree": 10, "disagree": 0}, "mean_difference": 1.06, "mean_absolute_difference_as_percent_of_the_mean_size": 4.6, "mean_absolute_difference_in_changes_between_members_as_percent_of_their_mean_size": 8.8}, "HSE06 against r²SCAN": {"on_each_member's_sign": {"agree": 5, "disagree": 0}, "on_each_pair's_order": {"agree": 10, "disagree": 0}, "mean_difference": 1.5, "mean_absolute_difference_as_percent_of_the_mean_size": 6.5, "mean_absolute_difference_in_changes_between_members_as_percent_of_their_mean_size": 9.4}}}, {"quantity": "the size of ⁶⁷Zn's C_Q at the nearest metal to an H on metal at charge +1, in MHz", "methods_and_checks": ["Plane-wave PAW DFT in VASP 6.6.1, with the potentials In_d, Ga_d_GW, Zn, O and H, at 450 eV, in a periodic amorphous cell of about 72 metal atoms, made self-consistent at the one k-point (¼, ¼, ¼). Each run begins with a rough one in PBEsol, which in a charged cell gives a BRMIX warning, as it starts from neutral atoms. Every run is a single point at a structure that r²SCAN relaxed in our DFT code, in a cell that a learned potential had quenched. A defect's structure is a minimum from a search about one site. It needn't be the lowest there, nor its charge the stable one. The cell has one defect for about 100 O, and a uniform background cancels any charge. Its O are matched to the perfect film's by the least movement, which also names any vacant site, and a distance from the defect is from the nearest of that site and its H. r²SCAN and LAK are meta-GGAs, and HSE06 is a screened hybrid. A quadrupole coupling, as NMR sees it, is C_Q = eQV_zz/h, where V_zz is the largest principal value in size of the electric field gradient at the nucleus, with the atoms at rest and no spin. η is that tensor's asymmetry, from 0 to 1, and near 1 the sign of C_Q means little. Q is 2.85783 for ²H, −25.58 for ¹⁷O, 772 for ¹¹⁵In, 107 for ⁷¹Ga and 122 for ⁶⁷Zn, in mb (Pyykkö, Mol. Phys. 116, 1328, 2018), the last good to 8%. The cores are frozen, so their polarisation is left out. The atoms described are any H, any hydroxyl's O, the nearest metal to any H on metal and, where electrons are trapped, the nearby metal or pair of metals whose spheres gain most s electrons in r²SCAN. Beside an H, those must also match the metals that hold the electrons in our DFT code. If that leaves no O or no metal, the most changed one is added, which is that within 4 Å whose 1s level the defect moves most, up or down. In, Ga and Zn count as bonded to O within 2.65, 2.35 and 2.5 Å, and to H within 2.45, 2.2 and 2.25, and H to O within 1.3. Against PySCF's r²SCAN with all electrons in 11 small molecules, the gradients at In, Ga and Zn were on average 10 to 12% too small with the usual potentials, and 2 to 4% with semicore ones, which free the next s and p shells. With either they were about 4% too small at O, and 3% too large at H. In four cells of amorphous InGaZnO₄, semicore potentials raised In's by 10%, Ga's by 9% and Zn's by 4%. No value here is corrected for that. In five defects' cells with the usual potentials, a cutoff of 600 eV or four k-points moved an element's in r²SCAN by under 1% on average. No larger cell was tried, and no second code has repeated a film. Against seven measured couplings of Zn, Ga and O in crystalline oxides and hydroxides, r²SCAN's median miss was 20%, which misses our bar of 15%, LAK's 20% and HSE06's 18%. r²SCAN's were 20 to 26% too small at three Ga, 43% at the one Zn, and up to 17% too large at three O. With semicore potentials, which we tried afterwards, its median miss was 18%. We found none at In or H, or in a film."], "members": [{"member": "cell 3, site 93, Zn 62 (3 O and 1 H)", "r²SCAN": 19.2, "LAK": 19.7, "HSE06": 19.8}, {"member": "cell 6, site 156, Zn 61 (3 O and 1 H)", "note": "Its form lies over another that a wider search found at its site.", "r²SCAN": 26.5, "LAK": 27.3, "HSE06": 27.1}, {"member": "cell 7, site 136, Zn 57 (3 O and 1 H)", "note": "Its form leaves a lasting rearrangement of the film.", "r²SCAN": 20.4, "LAK": 20.7, "HSE06": 21.3}, {"member": "cell 7, site 147, Zn 68 (3 O and 1 H)", "r²SCAN": 19.3, "LAK": 19.6, "HSE06": 20.2}], "agreement": {"margin": 0.2, "all methods": {"on_each_member's_sign": {"agree": 4, "disagree": 0}, "on_each_pair's_order": {"agree": 5, "disagree": 0, "too_close_to_tell": 1}}, "LAK against r²SCAN": {"on_each_member's_sign": {"agree": 4, "disagree": 0}, "on_each_pair's_order": {"agree": 5, "disagree": 0, "too_close_to_tell": 1}, "mean_difference": 0.475, "mean_absolute_difference_as_percent_of_the_mean_size": 2.2, "mean_absolute_difference_in_changes_between_members_as_percent_of_their_mean_size": 7.4}, "HSE06 against r²SCAN": {"on_each_member's_sign": {"agree": 4, "disagree": 0}, "on_each_pair's_order": {"agree": 5, "disagree": 0, "too_close_to_tell": 1}, "mean_difference": 0.75, "mean_absolute_difference_as_percent_of_the_mean_size": 3.5, "mean_absolute_difference_in_changes_between_members_as_percent_of_their_mean_size": 5.2}}}, {"quantity": "the size of ¹¹⁵In's C_Q at the nearest metal to an H on metal at charge −1 (with two electrons trapped on metals), in MHz", "methods_and_checks": ["Plane-wave PAW DFT in VASP 6.6.1, with the potentials In_d, Ga_d_GW, Zn, O and H, at 450 eV, in a periodic amorphous cell of about 72 metal atoms, made self-consistent at the one k-point (¼, ¼, ¼). Each run begins with a rough one in PBEsol, which in a charged cell gives a BRMIX warning, as it starts from neutral atoms. Every run is a single point at a structure that r²SCAN relaxed in our DFT code, in a cell that a learned potential had quenched. A defect's structure is a minimum from a search about one site. It needn't be the lowest there, nor its charge the stable one. The cell has one defect for about 100 O, and a uniform background cancels any charge. Its O are matched to the perfect film's by the least movement, which also names any vacant site, and a distance from the defect is from the nearest of that site and its H. r²SCAN and LAK are meta-GGAs, and HSE06 is a screened hybrid. A quadrupole coupling, as NMR sees it, is C_Q = eQV_zz/h, where V_zz is the largest principal value in size of the electric field gradient at the nucleus, with the atoms at rest and no spin. η is that tensor's asymmetry, from 0 to 1, and near 1 the sign of C_Q means little. Q is 2.85783 for ²H, −25.58 for ¹⁷O, 772 for ¹¹⁵In, 107 for ⁷¹Ga and 122 for ⁶⁷Zn, in mb (Pyykkö, Mol. Phys. 116, 1328, 2018), the last good to 8%. The cores are frozen, so their polarisation is left out. The atoms described are any H, any hydroxyl's O, the nearest metal to any H on metal and, where electrons are trapped, the nearby metal or pair of metals whose spheres gain most s electrons in r²SCAN. Beside an H, those must also match the metals that hold the electrons in our DFT code. If that leaves no O or no metal, the most changed one is added, which is that within 4 Å whose 1s level the defect moves most, up or down. In, Ga and Zn count as bonded to O within 2.65, 2.35 and 2.5 Å, and to H within 2.45, 2.2 and 2.25, and H to O within 1.3. Against PySCF's r²SCAN with all electrons in 11 small molecules, the gradients at In, Ga and Zn were on average 10 to 12% too small with the usual potentials, and 2 to 4% with semicore ones, which free the next s and p shells. With either they were about 4% too small at O, and 3% too large at H. In four cells of amorphous InGaZnO₄, semicore potentials raised In's by 10%, Ga's by 9% and Zn's by 4%. No value here is corrected for that. In five defects' cells with the usual potentials, a cutoff of 600 eV or four k-points moved an element's in r²SCAN by under 1% on average. No larger cell was tried, and no second code has repeated a film. Against seven measured couplings of Zn, Ga and O in crystalline oxides and hydroxides, r²SCAN's median miss was 20%, which misses our bar of 15%, LAK's 20% and HSE06's 18%. r²SCAN's were 20 to 26% too small at three Ga, 43% at the one Zn, and up to 17% too large at three O. With semicore potentials, which we tried afterwards, its median miss was 18%. We found none at In or H, or in a film."], "members": [{"member": "cell 5, site 152, In 1 (3 O and 1 H)", "note": "Its form is of a sort that in HSE06 is almost never as stable as charge +1, except in Ga-rich films with no In.", "r²SCAN": 594.0, "LAK": 584.0, "HSE06": 623.0}, {"member": "cell 6, site 156, In 19 (4 O and 1 H)", "note": "Its form is shallow in r²SCAN, and may ionise in a larger cell. Its form lies over another that a wider search found at its site. Its form is of a sort that in HSE06 is almost never as stable as charge +1, except in Ga-rich films with no In.", "r²SCAN": 214.0, "LAK": 212.0, "HSE06": 226.0}, {"member": "cell 8, site 85, In 15 (5 O and 1 H)", "note": "Its form is shallow in r²SCAN, and may ionise in a larger cell. Its form lies over another that a wider search found at its site. Its form is of a sort that in HSE06 is almost never as stable as charge +1, except in Ga-rich films with no In.", "r²SCAN": 237.0, "LAK": 234.0, "HSE06": 246.0}, {"member": "cell 8, site 85, from a later search, In 16 (4 O and 1 H)", "note": "Its form lies over another that a wider search found at its site. Its form is of a sort that in HSE06 is almost never as stable as charge +1, except in Ga-rich films with no In. Its form relaxes to another structure in HSE06.", "r²SCAN": 248.0, "LAK": 245.0, "HSE06": 263.0}], "agreement": {"margin": 2.0, "all methods": {"on_each_member's_sign": {"agree": 4, "disagree": 0}, "on_each_pair's_order": {"agree": 6, "disagree": 0}}, "LAK against r²SCAN": {"on_each_member's_sign": {"agree": 4, "disagree": 0}, "on_each_pair's_order": {"agree": 6, "disagree": 0}, "mean_difference": -4.5, "mean_absolute_difference_as_percent_of_the_mean_size": 1.4, "mean_absolute_difference_in_changes_between_members_as_percent_of_their_mean_size": 2.1}, "HSE06 against r²SCAN": {"on_each_member's_sign": {"agree": 4, "disagree": 0}, "on_each_pair's_order": {"agree": 6, "disagree": 0}, "mean_difference": 16.2, "mean_absolute_difference_as_percent_of_the_mean_size": 5.0, "mean_absolute_difference_in_changes_between_members_as_percent_of_their_mean_size": 5.5}}}]}